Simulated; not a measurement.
{"material": "Au in Ir at 800 K", "family": "solutes at the grain boundaries of liners, plugs and other chip metals", "design": {"metal": "Ir", "solute": "Au", "kelvin": 800}, "subject": "A solute's segregation to high-angle grain boundaries of a metal", "method": "The DFT code: r²SCAN with PAW at 420 eV and Gaussian smearing of 0.2 eV, extrapolated to none, with spin where the host is Co, and a starting spin on solutes that may keep one. One solute lies in a crystal of 96 to 128 atoms, or at one of three high-angle boundaries in a periodic bicrystal of 80 to 112. The learned potential PET-OMat (or PET-MAD, for Ti, and for O and F in Co, Mo and W) picks up to four sites at each, and DFT relaxes them. The boundaries' widths, the harmonic vibrations and the thermal expansion come from such a potential. White and Coghlan's isotherm combines the sites. Each energy is corrected, from DFT's stress, for the strain that the cell would release if the grain could swell or the boundary widen. The boundary's stiffness is the potential's.", "check_against_measurements": {"summary": "No usable free energy of one solute was found measured in any of these metals, so the checks are on others. On fourteen pairs in Cu, Ni, Al, Pt and Nb, the change between two solutes was 0.28 eV off, against 0.46 for predicting no change, and on ten in Fe it was 0.55 against 0.35, mostly since P and S were 1.1 and 0.7 eV too strong, with nearly every large change in the right direction. The measured values were about 0.6 of ours, so the error grows with the strength. Four pairs in hcp metals were checked, which is too few for a verdict. Ca and Y in Mg (−0.37 and −0.25 eV) were near the −0.32 and −0.27 that we derived from single boundaries' profiles (Mouhib 2024, whose own value from the peak is about −0.16, and Robson 2016). Co and Cr in Zr were too strong by 1.2 and 0.5 eV, against tracer diffusion's −0.07 and 0 (Corvalán Moya 2007), and the cause is unchecked. In an as-grown Ru film, which needn't be at equilibrium, one impurity that segregates in our calculation wasn't enriched at the boundaries (Wang and co-workers). Nothing checks the deepest site or the added volume, and the clean boundaries' energies, which the reports print, failed a check against hot metals, by threefold in W and Mo.", "properties": {"free energy of segregation to the boundaries": {"bar": "unchecked", "least_change_taken_as_resolved": "0.7 eV"}}, "failed": {"a clean boundary's energy": "an error in a change of 0.60 in the logarithm, against a bar of 0.30 and 0.50 for predicting no change"}}, "limits": "Three ordered boundaries stand for a polycrystal's. The sites fill independently, so solutes neither attract nor repel one another, beyond their own images 5 to 10 Å away. Whether the solute would dissolve or precipitate isn't tested. A site is set aside if the boundary rebuilds around it and stays so without the solute. In the small cell one grain can slide about 1 Å towards a solute. Such sites are kept, and their number is rough. A solute with no preference comes out near −0.05 eV, since the sites that are counted can make several monolayers. The boundaries in Ti, hcp Co and Au include twins or other boundaries of low energy, since some that are more general rebuild in the potential. r²SCAN in the DFT code gives hcp Co a fault of −75 mJ/m², against a measured 27 (Korner 1983), and magnetises Pd, which is held nonmagnetic here. The causes are unchecked. A solute with spin starts from one state in each cell, and no lower one is sought. In test cells of non-magnetic metals, of which only Cu's had a grain boundary, other starts lowered none by more than 0.13 eV, except Co in Au (0.7 eV). At the twist boundaries of Ti and hcp Co, the k-mesh lacks some of the cell's symmetry along its long axis, which the DFT code may warn of. The effect wasn't measured.", "values": [{"property": "volume that one dissolved atom adds", "value": 2.933, "unit": "Å³"}, {"property": "free energy of segregation to the boundaries", "value": -0.674, "unit": "eV"}, {"property": "segregation energy at the deepest site that was calculated", "value": -1.078, "unit": "eV"}], "free_energy_of_segregation_eV_by_kelvin": {"400": -0.656, "500": -0.664, "600": -0.667, "700": -0.67, "800": -0.674, "900": -0.678}, "report": "Ir is fcc here, with a = 3.844 Å and a bulk modulus of 377 GPa.\nIn the grain, Au (in place of one Ir, 12 neighbours at 2.76 Å and the next at 3.83) changes the volume by +2.93 Å³, or +21% of one Ir atom's. The learned potential PET-OMat relaxed that cell, and r²SCAN's forces on it were too small to ask for a further step.\nThe energy to move one Au from the grain to each site, without vibrations, so that a negative one attracts it. The learned potential PET-OMat picked and first relaxed these sites, and r²SCAN in the DFT code relaxed them further wherever its forces asked for that. A site's number names a place in that clean boundary, and is the same for every solute in this metal. Its count can take in other sites that are nearly alike.\n  Σ5(210) tilt, clean 1.67 J/m² at 0 K:\n    -1.08 eV, counted as 6.1 sites/nm² (in place of one Ir, 0.0 Å from site 3, 12 neighbours at 2.85–2.95 Å and the next at 3.84)\n    -0.57 eV, counted as 6.1 sites/nm² (in place of one Ir, 0.2 Å from site 4, 11 neighbours at 2.69–2.94 Å and the next at 3.59)\n    -0.46 eV, counted as 6.1 sites/nm² (in place of one Ir, 0.2 Å from site 5, 11 neighbours at 2.70–2.97 Å and the next at 3.57)\n  Σ9(221) tilt, clean 1.33 J/m² at 0 K:\n    -0.48 eV, counted as 9.0 sites/nm² (in place of one Ir, 0.1 Å from site 2, with like sites only 2.72 Å apart, 10 neighbours at 2.57–2.81 Å and the next at 3.30)\n    -0.45 eV, counted as 9.0 sites/nm² (in place of one Ir, 0.1 Å from site 3, with like sites only 2.72 Å apart, 12 neighbours at 2.71–3.26 Å and the next at 3.72)\n    -0.37 eV, counted as 9.0 sites/nm² (in place of one Ir, 0.1 Å from site 4, with like sites only 2.72 Å apart, 11 neighbours at 2.70–2.86 Å and the next at 3.76)\n  Σ5(100) twist, clean 1.35 J/m² at 0 K:\n    -0.85 eV, counted as 5.4 sites/nm² (in place of one Ir, 0.0 Å from site 2, 12 neighbours at 2.80–2.92 Å and the next at 3.85)\n    -0.49 eV, counted as 21.7 sites/nm² (in place of one Ir, 0.1 Å from site 1, with like sites only 2.50 Å apart, 10 neighbours at 2.54–2.83 Å and the next at 3.39)\nTo the three boundaries together, at 800 K and a quarter of a monolayer, the free energy of segregation is -0.67 eV. It would be -0.67 without the vibrations and thermal expansion, which are the learned potential's, on the structures that it relaxed.", "cells": [{"cell": "clean grain", "k_mesh": [6, 6, 6], "energy_eV": -1290461.7079003535, "stress_GPa": [[-0.1337, -0.0, -0.0], [-0.0, -0.1337, 0.0], [-0.0, 0.0, -0.1337]], "total_site_moment_bohr_magnetons": 0.0, "start_made_by": "the ideal lattice", "start_angstrom": {"symbols": ["Ir", "Ir", "Ir", "Ir", "Ir", "Ir", "Ir", "Ir", "Ir", "Ir", "Ir", "Ir", "Ir", "Ir", "Ir", "Ir", "Ir", "Ir", "Ir", "Ir", "Ir", "Ir", "Ir", "Ir", "Ir", "Ir", "Ir", "Ir", "Ir", "Ir", "Ir", "Ir", "Ir", "Ir", "Ir", "Ir", "Ir", "Ir", "Ir", "Ir", "Ir", "Ir", "Ir", "Ir", "Ir", "Ir", "Ir", "Ir", "Ir", "Ir", "Ir", "Ir", "Ir", "Ir", "Ir", "Ir", "Ir", "Ir", "Ir", "Ir", "Ir", "Ir", "Ir", "Ir", "Ir", "Ir", "Ir", "Ir", "Ir", "Ir", "Ir", "Ir", "Ir", "Ir", "Ir", "Ir", "Ir", "Ir", "Ir", "Ir", "Ir", "Ir", "Ir", "Ir", "Ir", "Ir", "Ir", "Ir", "Ir", "Ir", "Ir", "Ir", "Ir", "Ir", "Ir", "Ir", "Ir", "Ir", "Ir", "Ir", "Ir", "Ir", "Ir", "Ir", "Ir", "Ir", "Ir", "Ir"], "cell": [[11.5329, 0.0, 0.0], [0.0, 11.5329, 0.0], [0.0, 0.0, 11.5329]], "positions": [[0.0, 0.0, 0.0], [0.0, 1.92215, 1.92215], [1.92215, 0.0, 1.92215], [1.92215, 1.92215, 0.0], [0.0, 0.0, 3.8443], [0.0, 1.92215, 5.76645], [1.92215, 0.0, 5.76645], [1.92215, 1.92215, 3.8443], [0.0, 0.0, 7.6886], [0.0, 1.92215, 9.61075], [1.92215, 0.0, 9.61075], [1.92215, 1.92215, 7.6886], [0.0, 3.8443, 0.0], [0.0, 5.76645, 1.92215], [1.92215, 3.8443, 1.92215], [1.92215, 5.76645, 0.0], [0.0, 3.8443, 3.8443], [0.0, 5.76645, 5.76645], [1.92215, 3.8443, 5.76645], [1.92215, 5.76645, 3.8443], [0.0, 3.8443, 7.6886], [0.0, 5.76645, 9.61075], [1.92215, 3.8443, 9.61075], [1.92215, 5.76645, 7.6886], [0.0, 7.6886, 0.0], [0.0, 9.61075, 1.92215], [1.92215, 7.6886, 1.92215], [1.92215, 9.61075, 0.0], [0.0, 7.6886, 3.8443], [0.0, 9.61075, 5.76645], [1.92215, 7.6886, 5.76645], [1.92215, 9.61075, 3.8443], [0.0, 7.6886, 7.6886], [0.0, 9.61075, 9.61075], [1.92215, 7.6886, 9.61075], [1.92215, 9.61075, 7.6886], [3.8443, 0.0, 0.0], [3.8443, 1.92215, 1.92215], [5.76645, 0.0, 1.92215], [5.76645, 1.92215, 0.0], [3.8443, 0.0, 3.8443], [3.8443, 1.92215, 5.76645], [5.76645, 0.0, 5.76645], [5.76645, 1.92215, 3.8443], [3.8443, 0.0, 7.6886], [3.8443, 1.92215, 9.61075], [5.76645, 0.0, 9.61075], [5.76645, 1.92215, 7.6886], [3.8443, 3.8443, 0.0], [3.8443, 5.76645, 1.92215], [5.76645, 3.8443, 1.92215], [5.76645, 5.76645, 0.0], [3.8443, 3.8443, 3.8443], [3.8443, 5.76645, 5.76645], [5.76645, 3.8443, 5.76645], [5.76645, 5.76645, 3.8443], [3.8443, 3.8443, 7.6886], [3.8443, 5.76645, 9.61075], [5.76645, 3.8443, 9.61075], [5.76645, 5.76645, 7.6886], [3.8443, 7.6886, 0.0], [3.8443, 9.61075, 1.92215], [5.76645, 7.6886, 1.92215], [5.76645, 9.61075, 0.0], [3.8443, 7.6886, 3.8443], [3.8443, 9.61075, 5.76645], [5.76645, 7.6886, 5.76645], [5.76645, 9.61075, 3.8443], [3.8443, 7.6886, 7.6886], [3.8443, 9.61075, 9.61075], [5.76645, 7.6886, 9.61075], [5.76645, 9.61075, 7.6886], [7.6886, 0.0, 0.0], [7.6886, 1.92215, 1.92215], [9.61075, 0.0, 1.92215], [9.61075, 1.92215, 0.0], [7.6886, 0.0, 3.8443], [7.6886, 1.92215, 5.76645], [9.61075, 0.0, 5.76645], [9.61075, 1.92215, 3.8443], [7.6886, 0.0, 7.6886], [7.6886, 1.92215, 9.61075], [9.61075, 0.0, 9.61075], [9.61075, 1.92215, 7.6886], [7.6886, 3.8443, 0.0], [7.6886, 5.76645, 1.92215], [9.61075, 3.8443, 1.92215], [9.61075, 5.76645, 0.0], [7.6886, 3.8443, 3.8443], [7.6886, 5.76645, 5.76645], [9.61075, 3.8443, 5.76645], [9.61075, 5.76645, 3.8443], [7.6886, 3.8443, 7.6886], [7.6886, 5.76645, 9.61075], [9.61075, 3.8443, 9.61075], [9.61075, 5.76645, 7.6886], [7.6886, 7.6886, 0.0], [7.6886, 9.61075, 1.92215], [9.61075, 7.6886, 1.92215], [9.61075, 9.61075, 0.0], [7.6886, 7.6886, 3.8443], [7.6886, 9.61075, 5.76645], [9.61075, 7.6886, 5.76645], [9.61075, 9.61075, 3.8443], [7.6886, 7.6886, 7.6886], [7.6886, 9.61075, 9.61075], [9.61075, 7.6886, 9.61075], [9.61075, 9.61075, 7.6886]]}, "relaxed_by_dft_angstrom": {"symbols": ["Ir", "Ir", "Ir", "Ir", "Ir", "Ir", "Ir", "Ir", "Ir", "Ir", "Ir", "Ir", "Ir", "Ir", "Ir", "Ir", "Ir", "Ir", "Ir", "Ir", "Ir", "Ir", "Ir", "Ir", "Ir", "Ir", "Ir", "Ir", "Ir", "Ir", "Ir", "Ir", "Ir", "Ir", "Ir", "Ir", "Ir", "Ir", "Ir", "Ir", "Ir", "Ir", "Ir", "Ir", "Ir", "Ir", "Ir", "Ir", "Ir", "Ir", "Ir", "Ir", "Ir", "Ir", "Ir", "Ir", "Ir", "Ir", "Ir", "Ir", "Ir", "Ir", "Ir", "Ir", "Ir", "Ir", "Ir", "Ir", "Ir", "Ir", "Ir", "Ir", "Ir", "Ir", "Ir", "Ir", "Ir", "Ir", "Ir", "Ir", "Ir", "Ir", "Ir", "Ir", "Ir", "Ir", "Ir", "Ir", "Ir", "Ir", "Ir", "Ir", "Ir", "Ir", "Ir", "Ir", "Ir", "Ir", "Ir", "Ir", "Ir", "Ir", "Ir", "Ir", "Ir", "Ir", "Ir", "Ir"], "cell": [[11.5329, 0.0, 0.0], [0.0, 11.5329, 0.0], [0.0, 0.0, 11.5329]], "positions": [[-0.0, -0.0, -0.0], [-0.0, 1.92215, 1.92215], [1.92215, -0.0, 1.92215], [1.92215, 1.92215, -0.0], [-0.0, -0.0, 3.8443], [-0.0, 1.92215, 5.76645], [1.92215, -0.0, 5.76645], [1.92215, 1.92215, 3.8443], [-0.0, -0.0, 7.6886], [-0.0, 1.92215, 9.61075], [1.92215, -0.0, 9.61075], [1.92215, 1.92215, 7.6886], [-0.0, 3.8443, -0.0], [-0.0, 5.76645, 1.92215], [1.92215, 3.8443, 1.92215], [1.92215, 5.76645, -0.0], [-0.0, 3.8443, 3.8443], [-0.0, 5.76645, 5.76645], [1.92215, 3.8443, 5.76645], [1.92215, 5.76645, 3.8443], [-0.0, 3.8443, 7.6886], [-0.0, 5.76645, 9.61075], [1.92215, 3.8443, 9.61075], [1.92215, 5.76645, 7.6886], [-0.0, 7.6886, -0.0], [-0.0, 9.61075, 1.92215], [1.92215, 7.6886, 1.92215], [1.92215, 9.61075, -0.0], [-0.0, 7.6886, 3.8443], [-0.0, 9.61075, 5.76645], [1.92215, 7.6886, 5.76645], [1.92215, 9.61075, 3.8443], [-0.0, 7.6886, 7.6886], [-0.0, 9.61075, 9.61075], [1.92215, 7.6886, 9.61075], [1.92215, 9.61075, 7.6886], [3.8443, -0.0, -0.0], [3.8443, 1.92215, 1.92215], [5.76645, -0.0, 1.92215], [5.76645, 1.92215, -0.0], [3.8443, -0.0, 3.8443], [3.8443, 1.92215, 5.76645], [5.76645, -0.0, 5.76645], [5.76645, 1.92215, 3.8443], [3.8443, -0.0, 7.6886], [3.8443, 1.92215, 9.61075], [5.76645, -0.0, 9.61075], [5.76645, 1.92215, 7.6886], [3.8443, 3.8443, -0.0], [3.8443, 5.76645, 1.92215], [5.76645, 3.8443, 1.92215], [5.76645, 5.76645, -0.0], [3.8443, 3.8443, 3.8443], [3.8443, 5.76645, 5.76645], [5.76645, 3.8443, 5.76645], [5.76645, 5.76645, 3.8443], [3.8443, 3.8443, 7.6886], [3.8443, 5.76645, 9.61075], [5.76645, 3.8443, 9.61075], [5.76645, 5.76645, 7.6886], [3.8443, 7.6886, -0.0], [3.8443, 9.61075, 1.92215], [5.76645, 7.6886, 1.92215], [5.76645, 9.61075, -0.0], [3.8443, 7.6886, 3.8443], [3.8443, 9.61075, 5.76645], [5.76645, 7.6886, 5.76645], [5.76645, 9.61075, 3.8443], [3.8443, 7.6886, 7.6886], [3.8443, 9.61075, 9.61075], [5.76645, 7.6886, 9.61075], [5.76645, 9.61075, 7.6886], [7.6886, -0.0, -0.0], [7.6886, 1.92215, 1.92215], [9.61075, -0.0, 1.92215], [9.61075, 1.92215, -0.0], [7.6886, -0.0, 3.8443], [7.6886, 1.92215, 5.76645], [9.61075, -0.0, 5.76645], [9.61075, 1.92215, 3.8443], [7.6886, -0.0, 7.6886], [7.6886, 1.92215, 9.61075], [9.61075, -0.0, 9.61075], [9.61075, 1.92215, 7.6886], [7.6886, 3.8443, -0.0], [7.6886, 5.76645, 1.92215], [9.61075, 3.8443, 1.92215], [9.61075, 5.76645, -0.0], [7.6886, 3.8443, 3.8443], [7.6886, 5.76645, 5.76645], [9.61075, 3.8443, 5.76645], [9.61075, 5.76645, 3.8443], [7.6886, 3.8443, 7.6886], [7.6886, 5.76645, 9.61075], [9.61075, 3.8443, 9.61075], [9.61075, 5.76645, 7.6886], [7.6886, 7.6886, -0.0], [7.6886, 9.61075, 1.92215], [9.61075, 7.6886, 1.92215], [9.61075, 9.61075, -0.0], [7.6886, 7.6886, 3.8443], [7.6886, 9.61075, 5.76645], [9.61075, 7.6886, 5.76645], [9.61075, 9.61075, 3.8443], [7.6886, 7.6886, 7.6886], [7.6886, 9.61075, 9.61075], [9.61075, 7.6886, 9.61075], [9.61075, 9.61075, 7.6886]]}}, {"cell": "grain with one Au", "site": "in place of one Ir, 12 neighbours at 2.76 Å and the next at 3.83", "energy_from_the_grain_eV": 0.0, "k_mesh": [6, 6, 6], "energy_eV": -1291675.0320702093, "stress_GPa": [[-0.8554, -0.0, 0.0], [-0.0, -0.8554, -0.0], [0.0, -0.0, -0.8554]], "total_site_moment_bohr_magnetons": 0.0, "start_made_by": "relaxation in the learned potential PET-OMat", "start_angstrom": {"symbols": ["Au", "Ir", "Ir", "Ir", "Ir", "Ir", "Ir", "Ir", "Ir", "Ir", "Ir", "Ir", "Ir", "Ir", "Ir", "Ir", "Ir", "Ir", "Ir", "Ir", "Ir", "Ir", "Ir", "Ir", "Ir", "Ir", "Ir", "Ir", "Ir", "Ir", "Ir", "Ir", "Ir", "Ir", "Ir", "Ir", "Ir", "Ir", "Ir", "Ir", "Ir", "Ir", "Ir", "Ir", "Ir", "Ir", "Ir", "Ir", "Ir", "Ir", "Ir", "Ir", "Ir", "Ir", "Ir", "Ir", "Ir", "Ir", "Ir", "Ir", "Ir", "Ir", "Ir", "Ir", "Ir", "Ir", "Ir", "Ir", "Ir", "Ir", "Ir", "Ir", "Ir", "Ir", "Ir", "Ir", "Ir", "Ir", "Ir", "Ir", "Ir", "Ir", "Ir", "Ir", "Ir", "Ir", "Ir", "Ir", "Ir", "Ir", "Ir", "Ir", "Ir", "Ir", "Ir", "Ir", "Ir", "Ir", "Ir", "Ir", "Ir", "Ir", "Ir", "Ir", "Ir", "Ir", "Ir", "Ir"], "cell": [[11.5329, 0.0, 0.0], [0.0, 11.5329, 0.0], [0.0, 0.0, 11.5329]], "positions": [[0.001142, 0.002503, 0.005775], [0.001142, 1.955728, 1.959], [1.954366, 0.002503, 1.959], [1.954366, 1.955728, 0.005775], [0.001142, 0.002503, 3.83916], [0.001142, 1.925555, 5.772225], [1.924193, 0.002503, 5.772225], [1.924465, 1.925826, 3.853832], [0.001142, 0.002503, 7.70529], [0.001142, 1.955728, 9.585451], [1.954366, 0.002503, 9.585451], [1.924465, 1.925826, 7.690618], [0.001142, 3.835888, 0.005775], [0.001142, 5.768953, 1.928827], [1.924465, 3.85056, 1.929098], [1.924193, 5.768953, 0.005775], [0.001142, 3.846525, 3.849797], [0.001142, 5.768953, 5.772225], [1.924407, 3.848708, 5.772225], [1.924407, 5.768953, 3.85198], [0.001142, 3.846525, 7.694653], [0.001142, 5.768953, 9.615623], [1.924465, 3.85056, 9.615352], [1.924407, 5.768953, 7.69247], [0.001142, 7.702018, 0.005775], [0.001142, 9.582179, 1.959], [1.924465, 7.687346, 1.929098], [1.954366, 9.582179, 0.005775], [0.001142, 7.691381, 3.849797], [0.001142, 9.612351, 5.772225], [1.924407, 7.689198, 5.772225], [1.924465, 9.61208, 3.853832], [0.001142, 7.691381, 7.694653], [0.001142, 9.582179, 9.585451], [1.924465, 7.687346, 9.615352], [1.924465, 9.61208, 7.690618], [3.834527, 0.002503, 0.005775], [3.849199, 1.925826, 1.929098], [5.767592, 0.002503, 1.928827], [5.767592, 1.925555, 0.005775], [3.845164, 0.002503, 3.849797], [3.847347, 1.925769, 5.772225], [5.767592, 0.002503, 5.772225], [5.767592, 1.925769, 3.85198], [3.845164, 0.002503, 7.694653], [3.849199, 1.925826, 9.615352], [5.767592, 0.002503, 9.615623], [5.767592, 1.925769, 7.69247], [3.845164, 3.846525, 0.005775], [3.847347, 5.768953, 1.929041], [5.767592, 3.848708, 1.929041], [5.767592, 5.768953, 0.005775], [3.84605, 3.847412, 3.850684], [3.84606, 5.768953, 5.772225], [5.767592, 3.847421, 5.772225], [5.767592, 5.768953, 3.850693], [3.84605, 3.847412, 7.693767], [3.847347, 5.768953, 9.615409], [5.767592, 3.848708, 9.615409], [5.767592, 5.768953, 7.693757], [3.845164, 7.691381, 0.005775], [3.849199, 9.61208, 1.929098], [5.767592, 7.689198, 1.929041], [5.767592, 9.612351, 0.005775], [3.84605, 7.690495, 3.850684], [3.847347, 9.612137, 5.772225], [5.767592, 7.690485, 5.772225], [5.767592, 9.612137, 3.85198], [3.84605, 7.690495, 7.693767], [3.849199, 9.61208, 9.615352], [5.767592, 7.689198, 9.615409], [5.767592, 9.612137, 7.69247], [7.700657, 0.002503, 0.005775], [7.685984, 1.925826, 1.929098], [9.580817, 0.002503, 1.959], [9.580817, 1.955728, 0.005775], [7.69002, 0.002503, 3.849797], [7.687837, 1.925769, 5.772225], [9.61099, 0.002503, 5.772225], [9.610719, 1.925826, 3.853832], [7.69002, 0.002503, 7.694653], [7.685984, 1.925826, 9.615352], [9.580817, 0.002503, 9.585451], [9.610719, 1.925826, 7.690618], [7.69002, 3.846525, 0.005775], [7.687837, 5.768953, 1.929041], [9.610719, 3.85056, 1.929098], [9.61099, 5.768953, 0.005775], [7.689133, 3.847412, 3.850684], [7.689124, 5.768953, 5.772225], [9.610776, 3.848708, 5.772225], [9.610776, 5.768953, 3.85198], [7.689133, 3.847412, 7.693767], [7.687837, 5.768953, 9.615409], [9.610719, 3.85056, 9.615352], [9.610776, 5.768953, 7.69247], [7.69002, 7.691381, 0.005775], [7.685984, 9.61208, 1.929098], [9.610719, 7.687346, 1.929098], [9.580817, 9.582179, 0.005775], [7.689133, 7.690495, 3.850684], [7.687837, 9.612137, 5.772225], [9.610776, 7.689198, 5.772225], [9.610719, 9.61208, 3.853832], [7.689133, 7.690495, 7.693767], [7.685984, 9.61208, 9.615352], [9.610719, 7.687346, 9.615352], [9.610719, 9.61208, 7.690618]]}, "relaxed_by_dft_angstrom": {"symbols": ["Au", "Ir", "Ir", "Ir", "Ir", "Ir", "Ir", "Ir", "Ir", "Ir", "Ir", "Ir", "Ir", "Ir", "Ir", "Ir", "Ir", "Ir", "Ir", "Ir", "Ir", "Ir", "Ir", "Ir", "Ir", "Ir", "Ir", "Ir", "Ir", "Ir", "Ir", "Ir", "Ir", "Ir", "Ir", "Ir", "Ir", "Ir", "Ir", "Ir", "Ir", "Ir", "Ir", "Ir", "Ir", "Ir", "Ir", "Ir", "Ir", "Ir", "Ir", "Ir", "Ir", "Ir", "Ir", "Ir", "Ir", "Ir", "Ir", "Ir", "Ir", "Ir", "Ir", "Ir", "Ir", "Ir", "Ir", "Ir", "Ir", "Ir", "Ir", "Ir", "Ir", "Ir", "Ir", "Ir", "Ir", "Ir", "Ir", "Ir", "Ir", "Ir", "Ir", "Ir", "Ir", "Ir", "Ir", "Ir", "Ir", "Ir", "Ir", "Ir", "Ir", "Ir", "Ir", "Ir", "Ir", "Ir", "Ir", "Ir", "Ir", "Ir", "Ir", "Ir", "Ir", "Ir", "Ir", "Ir"], "cell": [[11.5329, 0.0, 0.0], [0.0, 11.5329, 0.0], [0.0, 0.0, 11.5329]], "positions": [[0.001142, 0.002503, 0.005775], [0.001142, 1.955728, 1.959], [1.954366, 0.002503, 1.959], [1.954366, 1.955728, 0.005775], [0.001142, 0.002503, 3.83916], [0.001142, 1.925555, 5.772225], [1.924194, 0.002503, 5.772225], [1.924465, 1.925826, 3.853832], [0.001142, 0.002503, 7.70529], [0.001142, 1.955728, 9.585451], [1.954366, 0.002503, 9.585451], [1.924465, 1.925826, 7.690618], [0.001142, 3.835888, 0.005775], [0.001142, 5.768953, 1.928827], [1.924465, 3.85056, 1.929098], [1.924194, 5.768953, 0.005775], [0.001142, 3.846525, 3.849797], [0.001142, 5.768953, 5.772225], [1.924408, 3.848708, 5.772225], [1.924408, 5.768953, 3.85198], [0.001142, 3.846525, 7.694653], [0.001142, 5.768953, 9.615623], [1.924465, 3.85056, 9.615352], [1.924408, 5.768953, 7.69247], [0.001142, 7.702018, 0.005775], [0.001142, 9.582179, 1.959], [1.924465, 7.687346, 1.929098], [1.954366, 9.582179, 0.005775], [0.001142, 7.691381, 3.849797], [0.001142, 9.612351, 5.772225], [1.924408, 7.689198, 5.772225], [1.924465, 9.61208, 3.853832], [0.001142, 7.691381, 7.694653], [0.001142, 9.582179, 9.585451], [1.924465, 7.687346, 9.615352], [1.924465, 9.61208, 7.690618], [3.834527, 0.002503, 0.005775], [3.849199, 1.925826, 1.929098], [5.767592, 0.002503, 1.928827], [5.767592, 1.925555, 0.005775], [3.845164, 0.002503, 3.849797], [3.847347, 1.925769, 5.772225], [5.767592, 0.002503, 5.772225], [5.767592, 1.925769, 3.85198], [3.845164, 0.002503, 7.694653], [3.849199, 1.925826, 9.615352], [5.767592, 0.002503, 9.615623], [5.767592, 1.925769, 7.69247], [3.845164, 3.846525, 0.005775], [3.847347, 5.768953, 1.929041], [5.767592, 3.848708, 1.929041], [5.767592, 5.768953, 0.005775], [3.84605, 3.847412, 3.850684], [3.84606, 5.768953, 5.772225], [5.767592, 3.847421, 5.772225], [5.767592, 5.768953, 3.850693], [3.84605, 3.847412, 7.693767], [3.847347, 5.768953, 9.615409], [5.767592, 3.848708, 9.615409], [5.767592, 5.768953, 7.693757], [3.845164, 7.691381, 0.005775], [3.849199, 9.61208, 1.929098], [5.767592, 7.689198, 1.929041], [5.767592, 9.612351, 0.005775], [3.84605, 7.690495, 3.850684], [3.847347, 9.612137, 5.772225], [5.767592, 7.690485, 5.772225], [5.767592, 9.612137, 3.85198], [3.84605, 7.690495, 7.693767], [3.849199, 9.61208, 9.615352], [5.767592, 7.689198, 9.615409], [5.767592, 9.612137, 7.69247], [7.700657, 0.002503, 0.005775], [7.685985, 1.925826, 1.929098], [9.580817, 0.002503, 1.959], [9.580817, 1.955728, 0.005775], [7.69002, 0.002503, 3.849797], [7.687837, 1.925769, 5.772225], [9.61099, 0.002503, 5.772225], [9.610719, 1.925826, 3.853832], [7.69002, 0.002503, 7.694653], [7.685985, 1.925826, 9.615352], [9.580817, 0.002503, 9.585451], [9.610719, 1.925826, 7.690618], [7.69002, 3.846525, 0.005775], [7.687837, 5.768953, 1.929041], [9.610719, 3.85056, 1.929098], [9.61099, 5.768953, 0.005775], [7.689133, 3.847412, 3.850684], [7.689124, 5.768953, 5.772225], [9.610776, 3.848708, 5.772225], [9.610776, 5.768953, 3.85198], [7.689133, 3.847412, 7.693767], [7.687837, 5.768953, 9.615409], [9.610719, 3.85056, 9.615352], [9.610776, 5.768953, 7.69247], [7.69002, 7.691381, 0.005775], [7.685985, 9.61208, 1.929098], [9.610719, 7.687346, 1.929098], [9.580817, 9.582179, 0.005775], [7.689133, 7.690495, 3.850684], [7.687837, 9.612137, 5.772225], [9.610776, 7.689198, 5.772225], [9.610719, 9.61208, 3.853832], [7.689133, 7.690495, 7.693767], [7.685985, 9.61208, 9.615352], [9.610719, 7.687346, 9.615352], [9.610719, 9.61208, 7.690618]]}}, {"cell": "clean Σ5(210) tilt boundary", "k_mesh": [4, 4, 2], "energy_eV": -1051473.5005912539, "stress_GPa": [[4.3526, 0.0093, -0.1325], [0.0093, 4.9771, -0.5506], [-0.1325, -0.5506, -0.8542]], "total_site_moment_bohr_magnetons": 0.0, "start_made_by": "relaxation in the learned potential PET-OMat", "start_angstrom": {"symbols": ["Ir", "Ir", "Ir", "Ir", "Ir", "Ir", "Ir", "Ir", "Ir", "Ir", "Ir", "Ir", "Ir", "Ir", "Ir", "Ir", "Ir", "Ir", "Ir", "Ir", "Ir", "Ir", "Ir", "Ir", "Ir", "Ir", "Ir", "Ir", "Ir", "Ir", "Ir", "Ir", "Ir", "Ir", "Ir", "Ir", "Ir", "Ir", "Ir", "Ir", "Ir", "Ir", "Ir", "Ir", "Ir", "Ir", "Ir", "Ir", "Ir", "Ir", "Ir", "Ir", "Ir", "Ir", "Ir", "Ir", "Ir", "Ir", "Ir", "Ir", "Ir", "Ir", "Ir", "Ir", "Ir", "Ir", "Ir", "Ir", "Ir", "Ir", "Ir", "Ir", "Ir", "Ir", "Ir", "Ir", "Ir", "Ir", "Ir", "Ir", "Ir", "Ir", "Ir", "Ir", "Ir", "Ir", "Ir", "Ir"], "cell": [[7.6886, 0.0, 0.0], [0.0, 8.596116, 0.0], [1.890114, -0.787977, 19.69206]], "positions": [[5.745089, 3.503248, 15.555771], [5.747424, 0.955729, 16.19717], [3.823644, 2.66085, 17.117439], [3.823365, 0.11737, 18.029207], [5.74536, 1.806899, 18.804414], [9.588914, -0.77176, 19.70333], [1.931605, 1.735617, 0.910186], [3.853599, 3.425146, 1.685393], [3.85332, 0.881667, 2.597161], [1.929541, 2.586787, 3.51743], [1.931875, 0.039269, 4.158829], [3.830864, 1.742707, 14.346239], [5.760221, 3.463011, 13.145209], [1.914911, 0.926556, 12.472252], [3.837182, 2.613787, 11.614304], [3.838353, 0.076797, 10.681749], [1.916332, 1.771258, 9.8573], [3.838612, 3.46572, 9.032851], [3.839782, 0.92873, 8.100296], [5.762053, 2.61596, 7.242348], [1.916743, 0.079505, 6.569391], [3.8461, 1.79981, 5.368361], [7.667239, 7.801306, 15.555771], [7.669574, 5.253787, 16.19717], [5.745794, 6.958908, 17.117439], [5.745515, 4.415428, 18.029207], [7.66751, 6.104957, 18.804414], [3.822464, 3.526299, 19.70333], [3.853755, 6.033675, 0.910186], [5.775749, 7.723204, 1.685393], [5.77547, 5.179725, 2.597161], [3.851691, 6.884845, 3.51743], [3.854025, 4.337327, 4.158829], [5.753014, 6.040765, 14.346239], [7.682371, 7.761069, 13.145209], [3.837061, 5.224614, 12.472252], [5.759332, 6.911845, 11.614304], [5.760503, 4.374855, 10.681749], [3.838482, 6.069316, 9.8573], [5.760762, 7.763778, 9.032851], [5.761932, 5.226788, 8.100296], [7.684203, 6.914018, 7.242348], [3.838893, 4.377563, 6.569391], [5.76825, 6.097868, 5.368361], [1.900789, 3.503248, 15.555771], [1.903124, 0.955729, 16.19717], [7.667944, 2.66085, 17.117439], [7.667665, 0.11737, 18.029207], [1.90106, 1.806899, 18.804414], [5.744614, -0.77176, 19.70333], [5.775905, 1.735617, 0.910186], [7.697899, 3.425146, 1.685393], [7.69762, 0.881667, 2.597161], [5.773841, 2.586787, 3.51743], [5.776175, 0.039269, 4.158829], [7.675164, 1.742707, 14.346239], [1.915921, 3.463011, 13.145209], [5.759211, 0.926556, 12.472252], [7.681482, 2.613787, 11.614304], [7.682653, 0.076797, 10.681749], [5.760632, 1.771258, 9.8573], [7.682912, 3.46572, 9.032851], [7.684082, 0.92873, 8.100296], [1.917753, 2.61596, 7.242348], [5.761043, 0.079505, 6.569391], [7.6904, 1.79981, 5.368361], [3.822939, 7.801306, 15.555771], [3.825274, 5.253787, 16.19717], [1.901494, 6.958908, 17.117439], [1.901215, 4.415428, 18.029207], [3.82321, 6.104957, 18.804414], [7.666764, 3.526299, 19.70333], [7.698055, 6.033675, 0.910186], [1.931449, 7.723204, 1.685393], [1.93117, 5.179725, 2.597161], [7.695991, 6.884845, 3.51743], [7.698325, 4.337327, 4.158829], [1.908714, 6.040765, 14.346239], [3.838071, 7.761069, 13.145209], [7.681361, 5.224614, 12.472252], [1.915032, 6.911845, 11.614304], [1.916203, 4.374855, 10.681749], [7.682782, 6.069316, 9.8573], [1.916462, 7.763778, 9.032851], [1.917632, 5.226788, 8.100296], [3.839903, 6.914018, 7.242348], [7.683193, 4.377563, 6.569391], [1.92395, 6.097868, 5.368361]]}, "relaxed_by_dft_angstrom": {"symbols": ["Ir", "Ir", "Ir", "Ir", "Ir", "Ir", "Ir", "Ir", "Ir", "Ir", "Ir", "Ir", "Ir", "Ir", "Ir", "Ir", "Ir", "Ir", "Ir", "Ir", "Ir", "Ir", "Ir", "Ir", "Ir", "Ir", "Ir", "Ir", "Ir", "Ir", "Ir", "Ir", "Ir", "Ir", "Ir", "Ir", "Ir", "Ir", "Ir", "Ir", "Ir", "Ir", "Ir", "Ir", "Ir", "Ir", "Ir", "Ir", "Ir", "Ir", "Ir", "Ir", "Ir", "Ir", "Ir", "Ir", "Ir", "Ir", "Ir", "Ir", "Ir", "Ir", "Ir", "Ir", "Ir", "Ir", "Ir", "Ir", "Ir", "Ir", "Ir", "Ir", "Ir", "Ir", "Ir", "Ir", "Ir", "Ir", "Ir", "Ir", "Ir", "Ir", "Ir", "Ir", "Ir", "Ir", "Ir", "Ir"], "cell": [[7.6886, 0.0, 0.0], [0.0, 8.596116, 0.0], [1.890114, -0.787977, 19.69206]], "positions": [[5.74507, 3.507151, 15.552543], [5.747005, 0.956034, 16.211395], [3.823816, 2.675228, 17.130633], [3.823173, 0.119091, 18.03017], [5.745044, 1.812595, 18.803664], [9.588914, -0.771759, 19.70333], [1.93192, 1.729922, 0.910936], [3.853791, 3.423425, 1.68443], [3.853148, 0.867288, 2.583967], [1.929959, 2.586482, 3.503205], [1.931894, 0.035366, 4.162057], [3.831095, 1.735178, 14.336162], [5.760134, 3.450643, 13.148311], [1.9144, 0.919624, 12.457436], [3.837119, 2.622709, 11.604818], [3.838188, 0.066675, 10.683471], [1.916332, 1.771258, 9.8573], [3.838776, 3.475842, 9.031129], [3.839846, 0.919807, 8.109782], [5.762564, 2.622892, 7.257164], [1.91683, 0.091873, 6.566289], [3.84587, 1.807338, 5.378438], [7.66722, 7.805209, 15.552543], [7.669155, 5.254092, 16.211395], [5.745966, 6.973286, 17.130633], [5.745323, 4.417149, 18.03017], [7.667194, 6.110653, 18.803664], [3.822464, 3.526299, 19.70333], [3.85407, 6.02798, 0.910936], [5.775941, 7.721483, 1.68443], [5.775298, 5.165346, 2.583967], [3.852109, 6.88454, 3.503205], [3.854044, 4.333424, 4.162057], [5.753245, 6.033236, 14.336162], [7.682284, 7.748701, 13.148311], [3.83655, 5.217682, 12.457436], [5.759269, 6.920767, 11.604818], [5.760338, 4.364733, 10.683471], [3.838482, 6.069316, 9.8573], [5.760926, 7.7739, 9.031129], [5.761996, 5.217865, 8.109782], [7.684714, 6.92095, 7.257164], [3.83898, 4.389931, 6.566289], [5.76802, 6.105396, 5.378438], [1.90077, 3.507151, 15.552543], [1.902705, 0.956034, 16.211395], [7.668116, 2.675228, 17.130633], [7.667473, 0.119091, 18.03017], [1.900744, 1.812595, 18.803664], [5.744614, -0.771759, 19.70333], [5.77622, 1.729922, 0.910936], [7.698091, 3.423425, 1.68443], [7.697448, 0.867288, 2.583967], [5.774259, 2.586482, 3.503205], [5.776194, 0.035366, 4.162057], [7.675395, 1.735178, 14.336162], [1.915834, 3.450643, 13.148311], [5.7587, 0.919624, 12.457436], [7.681419, 2.622709, 11.604818], [7.682488, 0.066675, 10.683471], [5.760632, 1.771258, 9.8573], [7.683076, 3.475842, 9.031129], [7.684146, 0.919807, 8.109782], [1.918264, 2.622892, 7.257164], [5.76113, 0.091873, 6.566289], [7.69017, 1.807338, 5.378438], [3.82292, 7.805209, 15.552543], [3.824855, 5.254092, 16.211395], [1.901666, 6.973286, 17.130633], [1.901023, 4.417149, 18.03017], [3.822894, 6.110653, 18.803664], [7.666764, 3.526299, 19.70333], [7.69837, 6.02798, 0.910936], [1.931641, 7.721483, 1.68443], [1.930998, 5.165346, 2.583967], [7.696409, 6.88454, 3.503205], [7.698344, 4.333424, 4.162057], [1.908945, 6.033236, 14.336162], [3.837984, 7.748701, 13.148311], [7.68085, 5.217682, 12.457436], [1.914969, 6.920767, 11.604818], [1.916038, 4.364733, 10.683471], [7.682782, 6.069316, 9.8573], [1.916626, 7.7739, 9.031129], [1.917696, 5.217865, 8.109782], [3.840414, 6.92095, 7.257164], [7.68328, 4.389931, 6.566289], [1.92372, 6.105396, 5.378438]]}}, {"cell": "Σ5(210) tilt boundary with one Au", "site": "in place of one Ir, 0.0 Å from site 3, 12 neighbours at 2.85–2.95 Å and the next at 3.84", "energy_from_the_grain_eV": -1.078, "k_mesh": [4, 4, 2], "energy_eV": -1052687.8997066056, "stress_GPa": [[3.549, 0.0077, -0.1416], [0.0077, 4.0734, -0.4377], [-0.1416, -0.4377, -1.9705]], "total_site_moment_bohr_magnetons": 0.0, "start_made_by": "relaxation in the learned potential PET-OMat", "start_angstrom": {"symbols": ["Ir", "Ir", "Ir", "Ir", "Ir", "Ir", "Ir", "Ir", "Ir", "Ir", "Ir", "Ir", "Ir", "Ir", "Ir", "Ir", "Ir", "Ir", "Ir", "Ir", "Ir", "Ir", "Ir", "Ir", "Ir", "Ir", "Ir", "Ir", "Ir", "Ir", "Ir", "Ir", "Ir", "Ir", "Ir", "Ir", "Ir", "Ir", "Ir", "Ir", "Ir", "Ir", "Ir", "Ir", "Ir", "Ir", "Ir", "Ir", "Ir", "Ir", "Ir", "Ir", "Ir", "Ir", "Ir", "Ir", "Ir", "Ir", "Ir", "Ir", "Ir", "Ir", "Ir", "Ir", "Ir", "Ir", "Ir", "Ir", "Ir", "Ir", "Ir", "Ir", "Ir", "Ir", "Ir", "Ir", "Ir", "Ir", "Ir", "Ir", "Ir", "Ir", "Ir", "Ir", "Ir", "Ir", "Ir", "Au"], "cell": [[7.6886, 0.0, 0.0], [0.0, 8.596116, 0.0], [1.890114, -0.787977, 19.69206]], "positions": [[5.745407, 3.522646, 15.555281], [5.74882, 0.968902, 16.214843], [3.825196, 2.689256, 17.13509], [3.824866, 0.134935, 18.030899], [5.747759, 1.825714, 18.802761], [9.589333, -0.756556, 19.70511], [1.933616, 1.743775, 0.910054], [3.854869, 3.441493, 1.679465], [3.859636, 0.890973, 2.587285], [1.931428, 2.621602, 3.501178], [1.933554, 0.088576, 4.162379], [3.83059, 1.735473, 14.336446], [5.757823, 3.43233, 13.156728], [1.912507, 0.903492, 12.472636], [3.836041, 2.603831, 11.619267], [3.837396, 0.050639, 10.693739], [1.914401, 1.753833, 9.870417], [3.837276, 3.461658, 9.05136], [3.842033, 0.911585, 8.119258], [5.760524, 2.609424, 7.282606], [1.91487, 0.106039, 6.573946], [3.847195, 1.812067, 5.376953], [7.668977, 7.820183, 15.555995], [7.670673, 5.266828, 16.215962], [5.746603, 6.987238, 17.13321], [5.747538, 4.432789, 18.026803], [7.66857, 6.12586, 18.800734], [3.823936, 3.535521, 19.691874], [3.851334, 6.043673, 0.899927], [5.777975, 7.741296, 1.677779], [5.776643, 5.177141, 2.569548], [3.881194, 6.914873, 3.445804], [3.880496, 4.347666, 4.165171], [5.752303, 6.035901, 14.34041], [7.682074, 7.733347, 13.155503], [3.834871, 5.20288, 12.479703], [5.757496, 6.90321, 11.624983], [5.758671, 4.348959, 10.699247], [3.83334, 6.051784, 9.88195], [5.758916, 7.761543, 9.053437], [5.760364, 5.20247, 8.132299], [7.660011, 6.922379, 7.326622], [3.862512, 4.363872, 6.571625], [5.76759, 6.110312, 5.37808], [1.903384, 3.525112, 15.555047], [1.904161, 0.969646, 16.214892], [7.669983, 2.688228, 17.13053], [7.66928, 0.134386, 18.028557], [1.901377, 1.825735, 18.802708], [5.747156, -0.756504, 19.705154], [5.777955, 1.748101, 0.900438], [7.700572, 3.441485, 1.679065], [7.694581, 0.890907, 2.587663], [5.775896, 2.60088, 3.493168], [5.777512, 0.056462, 4.167491], [7.674648, 1.735731, 14.337925], [1.913665, 3.427795, 13.15593], [5.757122, 0.904227, 12.475406], [7.679139, 2.603704, 11.619438], [7.679387, 0.050475, 10.693151], [5.758813, 1.755924, 9.880088], [7.681395, 3.46189, 9.050681], [7.6785, 0.911779, 8.118762], [1.916517, 2.627336, 7.27686], [5.758767, 0.073709, 6.572447], [7.688372, 1.810881, 5.377389], [3.824141, 7.821733, 15.556905], [3.826537, 5.267881, 16.215405], [1.904236, 6.987041, 17.133531], [1.902263, 4.433078, 18.028086], [3.824781, 6.128444, 18.806574], [7.668059, 3.540744, 19.699655], [7.704169, 6.043693, 0.899855], [1.933194, 7.733865, 1.702852], [1.932429, 5.152745, 2.555787], [7.670443, 6.915307, 3.445622], [7.672677, 4.346711, 4.165458], [1.908465, 6.036428, 14.341655], [3.833598, 7.733252, 13.156041], [7.679082, 5.202821, 12.479932], [1.913365, 6.907862, 11.615947], [1.91413, 4.345007, 10.708306], [7.684125, 6.051982, 9.881913], [1.914775, 7.754901, 9.029151], [1.91583, 5.176733, 8.150694], [3.860158, 6.922559, 7.326774], [7.656253, 4.364506, 6.571659], [1.922753, 6.109338, 5.376739]]}, "relaxed_by_dft_angstrom": {"symbols": ["Ir", "Ir", "Ir", "Ir", "Ir", "Ir", "Ir", "Ir", "Ir", "Ir", "Ir", "Ir", "Ir", "Ir", "Ir", "Ir", "Ir", "Ir", "Ir", "Ir", "Ir", "Ir", "Ir", "Ir", "Ir", "Ir", "Ir", "Ir", "Ir", "Ir", "Ir", "Ir", "Ir", "Ir", "Ir", "Ir", "Ir", "Ir", "Ir", "Ir", "Ir", "Ir", "Ir", "Ir", "Ir", "Ir", "Ir", "Ir", "Ir", "Ir", "Ir", "Ir", "Ir", "Ir", "Ir", "Ir", "Ir", "Ir", "Ir", "Ir", "Ir", "Ir", "Ir", "Ir", "Ir", "Ir", "Ir", "Ir", "Ir", "Ir", "Ir", "Ir", "Ir", "Ir", "Ir", "Ir", "Ir", "Ir", "Ir", "Ir", "Ir", "Ir", "Ir", "Ir", "Ir", "Ir", "Ir", "Au"], "cell": [[7.6886, 0.0, 0.0], [0.0, 8.596116, 0.0], [1.890114, -0.787977, 19.69206]], "positions": [[5.744839, 3.523498, 15.5575], [5.746946, 0.969786, 16.214304], [3.822988, 2.693595, 17.137277], [3.823472, 0.140076, 18.029943], [5.746113, 1.828943, 18.804028], [9.588144, -0.754015, 19.705754], [1.931919, 1.748, 0.909224], [3.851648, 3.446421, 1.680626], [3.858918, 0.894755, 2.585319], [1.929961, 2.623436, 3.498199], [1.931965, 0.10356, 4.162142], [3.829424, 1.728161, 14.326201], [5.758879, 3.430102, 13.159996], [1.913327, 0.903344, 12.474466], [3.837615, 2.600741, 11.621893], [3.839219, 0.046492, 10.693739], [1.915855, 1.74926, 9.871409], [3.836853, 3.457051, 9.051164], [3.844084, 0.908157, 8.12214], [5.762055, 2.611906, 7.278421], [1.916568, 0.103828, 6.573299], [3.846242, 1.799292, 5.370113], [7.668576, 7.82014, 15.557501], [7.667974, 5.268492, 16.214724], [5.744279, 6.991121, 17.136362], [5.746693, 4.436031, 18.027447], [7.667045, 6.127652, 18.803968], [3.822818, 3.540456, 19.693699], [3.849661, 6.048091, 0.901662], [5.776191, 7.746512, 1.684391], [5.775061, 5.181737, 2.567146], [3.885836, 6.915826, 3.445761], [3.885137, 4.344819, 4.169682], [5.753944, 6.032127, 14.33402], [7.682579, 7.732552, 13.156319], [3.837273, 5.200859, 12.477573], [5.759079, 6.900787, 11.621966], [5.759878, 4.345489, 10.700619], [3.833255, 6.048775, 9.880275], [5.760087, 7.755455, 9.048047], [5.761854, 5.197, 8.141342], [7.656267, 6.916758, 7.325785], [3.868677, 4.356024, 6.571514], [5.768824, 6.117636, 5.377624], [1.901034, 3.526857, 15.557585], [1.902949, 0.970746, 16.215025], [7.66895, 2.69166, 17.133419], [7.66745, 0.138596, 18.028356], [1.900126, 1.828842, 18.804697], [5.745764, -0.753885, 19.705983], [5.776518, 1.754573, 0.898783], [7.700505, 3.446123, 1.68078], [7.6917, 0.894449, 2.58606], [5.774548, 2.607627, 3.492662], [5.77557, 0.066181, 4.166935], [7.67853, 1.729527, 14.332179], [1.915985, 3.426778, 13.157512], [5.758813, 0.903456, 12.474131], [7.679988, 2.601137, 11.622406], [7.680593, 0.046553, 10.692674], [5.760248, 1.754234, 9.878489], [7.683913, 3.457356, 9.051379], [7.679371, 0.908362, 8.122447], [1.917877, 2.621119, 7.273029], [5.761199, 0.075936, 6.573176], [7.69162, 1.799536, 5.369151], [3.822416, 7.822369, 15.557334], [3.825919, 5.269274, 16.214994], [1.903763, 6.989768, 17.13639], [1.900026, 4.436806, 18.02958], [3.823488, 6.131096, 18.810496], [7.666925, 3.546144, 19.700868], [7.703053, 6.0482, 0.901419], [1.931731, 7.737254, 1.705227], [1.931124, 5.16012, 2.567804], [7.663081, 6.915683, 3.446253], [7.665632, 4.344954, 4.169398], [1.909297, 6.032322, 14.339854], [3.836417, 7.730797, 13.156507], [7.679074, 5.200792, 12.478912], [1.91426, 6.90398, 11.616752], [1.915512, 4.341312, 10.707545], [7.687078, 6.048771, 9.88064], [1.91643, 7.750189, 9.030382], [1.9172, 5.174882, 8.142874], [3.868228, 6.916704, 7.325502], [7.654394, 4.35586, 6.571292], [1.924556, 6.112164, 5.364239]]}}, {"cell": "Σ5(210) tilt boundary with one Au", "site": "in place of one Ir, 0.2 Å from site 4, 11 neighbours at 2.69–2.94 Å and the next at 3.59", "energy_from_the_grain_eV": -0.569, "k_mesh": [4, 4, 2], "energy_eV": -1052687.3973218894, "stress_GPa": [[3.5203, 0.0129, -0.1204], [0.0129, 3.7646, -0.0964], [-0.1204, -0.0964, -1.4579]], "total_site_moment_bohr_magnetons": 0.0, "start_made_by": "relaxation in the learned potential PET-OMat", "start_angstrom": {"symbols": ["Ir", "Ir", "Ir", "Ir", "Ir", "Ir", "Ir", "Ir", "Ir", "Ir", "Ir", "Ir", "Ir", "Ir", "Ir", "Ir", "Ir", "Ir", "Ir", "Ir", "Ir", "Ir", "Ir", "Ir", "Ir", "Ir", "Ir", "Ir", "Ir", "Ir", "Ir", "Ir", "Ir", "Ir", "Ir", "Ir", "Ir", "Ir", "Ir", "Ir", "Ir", "Ir", "Ir", "Ir", "Ir", "Au", "Ir", "Ir", "Ir", "Ir", "Ir", "Ir", "Ir", "Ir", "Ir", "Ir", "Ir", "Ir", "Ir", "Ir", "Ir", "Ir", "Ir", "Ir", "Ir", "Ir", "Ir", "Ir", "Ir", "Ir", "Ir", "Ir", "Ir", "Ir", "Ir", "Ir", "Ir", "Ir", "Ir", "Ir", "Ir", "Ir", "Ir", "Ir", "Ir", "Ir", "Ir", "Ir"], "cell": [[7.6886, 0.0, 0.0], [0.0, 8.596116, 0.0], [1.890114, -0.787977, 19.69206]], "positions": [[5.748343, 3.45765, 15.565822], [5.748308, 0.924813, 16.211852], [3.821938, 2.667493, 17.159022], [3.832062, 0.07834, 18.042774], [5.747751, 1.778176, 18.807731], [9.591036, -0.796409, 19.702054], [1.934919, 1.701435, 0.921317], [3.856421, 3.394438, 1.692641], [3.855679, 0.846214, 2.602048], [1.933718, 2.564816, 3.519443], [1.933165, 0.006142, 4.170234], [3.905118, 1.792727, 14.260055], [5.756552, 3.500004, 13.144998], [1.912018, 0.9497, 12.445342], [3.833519, 2.662376, 11.598195], [3.833701, 0.105081, 10.676579], [1.913588, 1.812308, 9.853915], [3.837614, 3.518328, 9.030548], [3.836977, 0.957946, 8.10669], [5.760153, 2.65826, 7.258939], [1.912818, 0.130732, 6.571389], [3.843272, 1.815194, 5.401809], [7.607751, 7.717217, 15.560326], [7.655803, 5.215987, 16.232491], [5.748623, 6.94239, 17.180938], [5.747939, 4.370769, 18.037325], [7.672523, 6.070325, 18.821444], [3.82231, 3.495627, 19.723997], [3.856759, 5.997351, 0.924625], [5.773651, 7.695966, 1.689233], [5.775484, 5.143184, 2.598229], [3.854743, 6.862987, 3.514099], [3.856968, 4.302611, 4.172336], [5.751201, 6.026929, 14.358539], [7.684041, 7.818189, 13.161044], [3.834314, 5.262726, 12.469729], [5.756863, 6.96295, 11.608699], [5.757165, 4.407801, 10.688331], [3.835641, 6.109018, 9.870739], [5.758217, 7.813124, 9.032228], [5.7595, 5.254977, 8.114173], [7.682193, 6.953371, 7.263425], [3.834693, 4.43499, 6.571692], [5.766247, 6.114759, 5.400908], [1.902824, 3.564875, 15.545295], [1.905943, 0.91013, 16.03185], [7.674065, 2.666459, 17.158921], [7.662221, 0.077767, 18.043916], [1.903279, 1.782906, 18.839686], [5.74663, -0.793787, 19.719617], [5.77882, 1.701613, 0.921608], [7.700596, 3.395102, 1.706242], [7.700266, 0.84121, 2.592192], [5.77584, 2.565007, 3.519479], [5.781024, 0.006739, 4.17006], [7.60235, 1.793967, 14.262667], [1.912725, 3.467398, 13.152449], [5.756343, 0.946944, 12.429599], [7.679998, 2.662442, 11.598525], [7.681374, 0.105163, 10.676974], [5.757491, 1.809293, 9.851375], [7.67848, 3.51757, 9.032571], [7.681297, 0.957911, 8.107462], [1.915251, 2.657952, 7.261431], [5.757884, 0.129866, 6.571155], [7.687968, 1.815382, 5.400788], [3.889012, 7.714778, 15.560449], [3.842435, 5.214941, 16.232107], [1.90414, 6.920706, 17.135233], [1.903262, 4.374195, 18.053139], [3.822889, 6.070208, 18.82128], [7.671285, 3.495815, 19.724205], [7.701081, 6.001094, 0.936704], [1.939366, 7.695979, 1.689152], [1.936229, 5.143031, 2.597855], [7.698962, 6.865431, 3.516331], [7.701729, 4.307366, 4.168796], [1.90715, 6.03511, 14.378626], [3.829712, 7.818453, 13.160585], [7.677594, 5.262834, 12.469991], [1.912475, 6.965835, 11.609326], [1.913342, 4.40622, 10.692866], [7.679771, 6.108846, 9.870916], [1.913769, 7.810523, 9.029947], [1.914509, 5.252697, 8.119557], [3.837406, 6.954283, 7.26348], [7.680428, 4.432381, 6.57135], [1.92036, 6.114254, 5.402012]]}, "relaxed_by_dft_angstrom": {"symbols": ["Ir", "Ir", "Ir", "Ir", "Ir", "Ir", "Ir", "Ir", "Ir", "Ir", "Ir", "Ir", "Ir", "Ir", "Ir", "Ir", "Ir", "Ir", "Ir", "Ir", "Ir", "Ir", "Ir", "Ir", "Ir", "Ir", "Ir", "Ir", "Ir", "Ir", "Ir", "Ir", "Ir", "Ir", "Ir", "Ir", "Ir", "Ir", "Ir", "Ir", "Ir", "Ir", "Ir", "Ir", "Ir", "Au", "Ir", "Ir", "Ir", "Ir", "Ir", "Ir", "Ir", "Ir", "Ir", "Ir", "Ir", "Ir", "Ir", "Ir", "Ir", "Ir", "Ir", "Ir", "Ir", "Ir", "Ir", "Ir", "Ir", "Ir", "Ir", "Ir", "Ir", "Ir", "Ir", "Ir", "Ir", "Ir", "Ir", "Ir", "Ir", "Ir", "Ir", "Ir", "Ir", "Ir", "Ir", "Ir"], "cell": [[7.6886, 0.0, 0.0], [0.0, 8.596116, 0.0], [1.890114, -0.787977, 19.69206]], "positions": [[5.745576, 3.419273, 15.575868], [5.746146, 0.882585, 16.203029], [3.819046, 2.618013, 17.150168], [3.831663, 0.025087, 18.033113], [5.743574, 1.733202, 18.807388], [9.588193, -0.841166, 19.704358], [1.929009, 1.654146, 0.911802], [3.852856, 3.345993, 1.686341], [3.852276, 0.808367, 2.596599], [1.931366, 2.528841, 3.520796], [1.931001, -0.040477, 4.172974], [3.905826, 1.843716, 14.261342], [5.760646, 3.545961, 13.142563], [1.916567, 0.997329, 12.439887], [3.838122, 2.713534, 11.590952], [3.838563, 0.157973, 10.672859], [1.918192, 1.867098, 9.852736], [3.842553, 3.572538, 9.026183], [3.84034, 1.009532, 8.094892], [5.762582, 2.703231, 7.259933], [1.916231, 0.184015, 6.568798], [3.845418, 1.828668, 5.424914], [7.607819, 7.653015, 15.557916], [7.656741, 5.172861, 16.233039], [5.745521, 6.890391, 17.169676], [5.744126, 4.320521, 18.038529], [7.667028, 6.016798, 18.821084], [3.819675, 3.449043, 19.725199], [3.853137, 5.948784, 0.925372], [5.769322, 7.650848, 1.683179], [5.772883, 5.10566, 2.598781], [3.851721, 6.825792, 3.51868], [3.852522, 4.257449, 4.175357], [5.748764, 5.999161, 14.393649], [7.69549, 7.888587, 13.172235], [3.835704, 5.312276, 12.472701], [5.761135, 7.016012, 11.61046], [5.76119, 4.466491, 10.688005], [3.84, 6.164733, 9.874113], [5.761913, 7.868711, 9.026], [5.763222, 5.306662, 8.109583], [7.68647, 6.997992, 7.262933], [3.841379, 4.486104, 6.56968], [5.768776, 6.131429, 5.42373], [1.898232, 3.516095, 15.550438], [1.904595, 0.86893, 16.023281], [7.671092, 2.616699, 17.150307], [7.656503, 0.024898, 18.033929], [1.899505, 1.729902, 18.834279], [5.743188, -0.838587, 19.7161], [5.77707, 1.654056, 0.911991], [7.696854, 3.350516, 1.705549], [7.696937, 0.801635, 2.588627], [5.771862, 2.53008, 3.520821], [5.775473, -0.037648, 4.171852], [7.603554, 1.848063, 14.268201], [1.917832, 3.528891, 13.144383], [5.75999, 0.991781, 12.435091], [7.682681, 2.713525, 11.590969], [7.68462, 0.158338, 10.673458], [5.761167, 1.862876, 9.853683], [7.681388, 3.570573, 9.028824], [7.685569, 1.011247, 8.097584], [1.919837, 2.702698, 7.26082], [5.764399, 0.182335, 6.569485], [7.687792, 1.83422, 5.430637], [3.882989, 7.651326, 15.558314], [3.834603, 5.171726, 16.231365], [1.900851, 6.879528, 17.134612], [1.900115, 4.325034, 18.051339], [3.821123, 6.01666, 18.820508], [7.667396, 3.448597, 19.725035], [7.697355, 5.953905, 0.931921], [1.936471, 7.651594, 1.683377], [1.932149, 5.105459, 2.597987], [7.695478, 6.828386, 3.51933], [7.698736, 4.260949, 4.172314], [1.905395, 6.017064, 14.401989], [3.829296, 7.88664, 13.170955], [7.682867, 5.313039, 12.473607], [1.916139, 7.020577, 11.604934], [1.917348, 4.464848, 10.68521], [7.683397, 6.1642, 9.875758], [1.917745, 7.864076, 9.026203], [1.918227, 5.304168, 8.110527], [3.840103, 6.997111, 7.260967], [7.683016, 4.486533, 6.571221], [1.919653, 6.126578, 5.420541]]}}, {"cell": "Σ5(210) tilt boundary with one Au", "site": "in place of one Ir, 0.2 Å from site 5, 11 neighbours at 2.70–2.97 Å and the next at 3.57", "energy_from_the_grain_eV": -0.461, "k_mesh": [4, 4, 2], "energy_eV": -1052687.2872311042, "stress_GPa": [[3.653, 0.0039, -0.1268], [0.0039, 4.0579, -0.5433], [-0.1268, -0.5433, -1.6347]], "total_site_moment_bohr_magnetons": 0.0, "start_made_by": "relaxation in the learned potential PET-OMat", "start_angstrom": {"symbols": ["Ir", "Ir", "Ir", "Ir", "Ir", "Ir", "Ir", "Ir", "Ir", "Ir", "Ir", "Ir", "Ir", "Ir", "Ir", "Ir", "Ir", "Ir", "Ir", "Ir", "Ir", "Ir", "Ir", "Ir", "Ir", "Ir", "Ir", "Ir", "Ir", "Ir", "Ir", "Ir", "Ir", "Ir", "Ir", "Ir", "Ir", "Ir", "Ir", "Ir", "Ir", "Ir", "Ir", "Ir", "Ir", "Ir", "Ir", "Ir", "Ir", "Ir", "Ir", "Ir", "Ir", "Ir", "Ir", "Ir", "Ir", "Ir", "Ir", "Ir", "Ir", "Ir", "Ir", "Au", "Ir", "Ir", "Ir", "Ir", "Ir", "Ir", "Ir", "Ir", "Ir", "Ir", "Ir", "Ir", "Ir", "Ir", "Ir", "Ir", "Ir", "Ir", "Ir", "Ir", "Ir", "Ir", "Ir", "Ir"], "cell": [[7.6886, 0.0, 0.0], [0.0, 8.596116, 0.0], [1.890114, -0.787977, 19.69206]], "positions": [[5.74641, 3.472721, 15.562287], [5.74836, 0.929732, 16.220406], [3.824849, 2.646353, 17.13469], [3.824509, 0.085466, 18.033978], [5.746113, 1.779469, 18.80598], [9.588584, -0.805689, 19.707306], [1.933164, 1.694927, 0.906413], [3.853852, 3.393503, 1.678225], [3.854084, 0.838809, 2.582505], [1.931803, 2.567263, 3.492435], [1.933502, 0.024769, 4.161855], [3.827726, 1.741266, 14.368603], [5.757918, 3.493319, 13.162507], [1.913246, 0.960478, 12.488672], [3.835082, 2.66509, 11.612482], [3.834502, 0.116697, 10.700473], [1.91425, 1.806791, 9.908161], [3.843811, 3.528861, 9.043003], [3.829034, 0.949791, 8.130891], [5.760661, 2.665106, 7.263155], [1.913972, 0.045118, 6.559966], [3.912242, 1.740819, 5.291294], [7.667561, 7.769951, 15.562408], [7.670352, 5.227784, 16.218876], [5.747433, 6.941039, 17.134985], [5.746829, 4.385339, 18.033424], [7.668848, 6.077059, 18.811355], [3.823616, 3.497113, 19.705178], [3.855441, 5.995137, 0.920525], [5.777485, 7.686645, 1.690881], [5.776913, 5.131761, 2.589171], [3.854219, 6.847319, 3.514517], [3.852318, 4.273397, 4.177758], [5.751361, 6.041087, 14.361821], [7.678754, 7.795874, 13.161776], [3.842022, 5.253862, 12.46297], [5.757897, 6.965261, 11.618599], [5.758322, 4.407504, 10.696759], [3.835918, 6.122189, 9.878539], [5.759589, 7.836556, 9.041353], [5.76109, 5.26841, 8.15327], [7.66804, 6.973296, 7.284355], [3.893332, 4.493506, 6.571709], [5.764971, 6.132451, 5.407806], [1.90194, 3.472588, 15.559027], [1.903826, 0.929764, 16.222151], [7.669655, 2.64681, 17.134897], [7.66886, 0.08527, 18.032374], [1.902398, 1.779437, 18.8059], [5.747047, -0.805698, 19.707047], [5.777663, 1.697269, 0.903354], [7.70109, 3.393323, 1.678599], [7.699149, 0.838361, 2.583191], [5.776571, 2.571654, 3.474394], [5.776253, -0.002701, 4.162041], [7.674942, 1.741089, 14.367859], [1.914252, 3.505471, 13.156414], [5.757151, 0.958385, 12.46811], [7.680765, 2.664925, 11.613447], [7.6833, 0.116664, 10.700803], [5.759056, 1.818392, 9.864732], [7.67317, 3.52954, 9.044876], [7.692422, 0.951204, 8.131277], [1.919057, 2.692042, 7.050503], [5.760656, 0.15158, 6.58165], [7.626269, 1.737686, 5.295181], [3.82519, 7.770018, 15.563281], [3.82618, 5.228163, 16.219833], [1.902839, 6.941061, 17.13395], [1.902389, 4.384916, 18.032017], [3.824109, 6.07804, 18.813994], [7.667887, 3.495287, 19.706849], [7.699975, 5.99485, 0.920092], [1.932942, 7.685783, 1.691782], [1.932597, 5.128239, 2.591497], [7.696473, 6.846843, 3.514631], [7.703702, 4.273362, 4.178165], [1.907118, 6.041906, 14.360572], [3.837697, 7.796145, 13.161955], [7.672521, 5.253631, 12.463524], [1.913646, 6.956571, 11.632214], [1.91448, 4.405015, 10.675976], [7.682068, 6.122088, 9.878922], [1.914541, 7.829202, 9.053314], [1.916274, 5.283574, 8.1164], [3.853879, 6.974834, 7.284286], [7.627075, 4.49045, 6.570938], [1.921827, 6.129675, 5.420456]]}, "relaxed_by_dft_angstrom": {"symbols": ["Ir", "Ir", "Ir", "Ir", "Ir", "Ir", "Ir", "Ir", "Ir", "Ir", "Ir", "Ir", "Ir", "Ir", "Ir", "Ir", "Ir", "Ir", "Ir", "Ir", "Ir", "Ir", "Ir", "Ir", "Ir", "Ir", "Ir", "Ir", "Ir", "Ir", "Ir", "Ir", "Ir", "Ir", "Ir", "Ir", "Ir", "Ir", "Ir", "Ir", "Ir", "Ir", "Ir", "Ir", "Ir", "Ir", "Ir", "Ir", "Ir", "Ir", "Ir", "Ir", "Ir", "Ir", "Ir", "Ir", "Ir", "Ir", "Ir", "Ir", "Ir", "Ir", "Ir", "Au", "Ir", "Ir", "Ir", "Ir", "Ir", "Ir", "Ir", "Ir", "Ir", "Ir", "Ir", "Ir", "Ir", "Ir", "Ir", "Ir", "Ir", "Ir", "Ir", "Ir", "Ir", "Ir", "Ir", "Ir"], "cell": [[7.6886, 0.0, 0.0], [0.0, 8.596116, 0.0], [1.890114, -0.787977, 19.69206]], "positions": [[5.745887, 3.467337, 15.562477], [5.747922, 0.926654, 16.219307], [3.824645, 2.642479, 17.133335], [3.823127, 0.080551, 18.035592], [5.744488, 1.774967, 18.803984], [9.58834, -0.807002, 19.707536], [1.932455, 1.694043, 0.906408], [3.85358, 3.394028, 1.678352], [3.852817, 0.838937, 2.582858], [1.930965, 2.565084, 3.49436], [1.93245, 0.022611, 4.159477], [3.827148, 1.740026, 14.379283], [5.759567, 3.496785, 13.160415], [1.914079, 0.9628, 12.485356], [3.832252, 2.668847, 11.606059], [3.835359, 0.12058, 10.700638], [1.915196, 1.809521, 9.904405], [3.850999, 3.532396, 9.04164], [3.831045, 0.956699, 8.123846], [5.761631, 2.665824, 7.258339], [1.91487, 0.043073, 6.564141], [3.916037, 1.72775, 5.284411], [7.667292, 7.763782, 15.564117], [7.668484, 5.223354, 16.221263], [5.746088, 6.939357, 17.135796], [5.745385, 4.381459, 18.03409], [7.667548, 6.073856, 18.812167], [3.822806, 3.495197, 19.707003], [3.854686, 5.992596, 0.919629], [5.776121, 7.683498, 1.693069], [5.775803, 5.131202, 2.593802], [3.853893, 6.848211, 3.514978], [3.845392, 4.271282, 4.178899], [5.751498, 6.038357, 14.366162], [7.679076, 7.797716, 13.164002], [3.84171, 5.253967, 12.460401], [5.759026, 6.965679, 11.620791], [5.759355, 4.411061, 10.69292], [3.837497, 6.127672, 9.877782], [5.760604, 7.838805, 9.044153], [5.761959, 5.278212, 8.144605], [7.674628, 6.974087, 7.280268], [3.894258, 4.496259, 6.568892], [5.765874, 6.156411, 5.43127], [1.900948, 3.466813, 15.561329], [1.901963, 0.926866, 16.220789], [7.667795, 2.644899, 17.134815], [7.667967, 0.080678, 18.03412], [1.901761, 1.775559, 18.80419], [5.74587, -0.807041, 19.707048], [5.776455, 1.697295, 0.903147], [7.699053, 3.393363, 1.678215], [7.698373, 0.838636, 2.583305], [5.775257, 2.57263, 3.481178], [5.775774, 0.012094, 4.157771], [7.676048, 1.739948, 14.373866], [1.915895, 3.509371, 13.157712], [5.75804, 0.964134, 12.462717], [7.685422, 2.668917, 11.606849], [7.683952, 0.120965, 10.700839], [5.759825, 1.815651, 9.868233], [7.669197, 3.532294, 9.04248], [7.692348, 0.958386, 8.123403], [1.920427, 2.693067, 7.066339], [5.761769, 0.136781, 6.584792], [7.625416, 1.725121, 5.289581], [3.823726, 7.765456, 15.56486], [3.82568, 5.223408, 16.220429], [1.901927, 6.937478, 17.133639], [1.90156, 4.381376, 18.032946], [3.823195, 6.074633, 18.813768], [7.66727, 3.493364, 19.706422], [7.69833, 5.992278, 0.919395], [1.93191, 7.684372, 1.692303], [1.931415, 5.128867, 2.592234], [7.694496, 6.848186, 3.5146], [7.708777, 4.271367, 4.17945], [1.907812, 6.044615, 14.369151], [3.840534, 7.797132, 13.163696], [7.6748, 5.254299, 12.461104], [1.91435, 6.960431, 11.627312], [1.915557, 4.409589, 10.676228], [7.682582, 6.127347, 9.878143], [1.915822, 7.829435, 9.055783], [1.917293, 5.288934, 8.112923], [3.848664, 6.97526, 7.278973], [7.628876, 4.493796, 6.568511], [1.922912, 6.131845, 5.412928]]}}, {"cell": "clean Σ9(221) tilt boundary", "k_mesh": [4, 4, 2], "energy_eV": -1147066.0286513057, "stress_GPa": [[1.8334, -0.0, -0.0], [-0.0, 0.2645, -0.0], [-0.0, -0.0, -0.5815]], "total_site_moment_bohr_magnetons": 0.0, "start_made_by": "relaxation in the learned potential PET-OMat", "start_angstrom": {"symbols": ["Ir", "Ir", "Ir", "Ir", "Ir", "Ir", "Ir", "Ir", "Ir", "Ir", "Ir", "Ir", "Ir", "Ir", "Ir", "Ir", "Ir", "Ir", "Ir", "Ir", "Ir", "Ir", "Ir", "Ir", "Ir", "Ir", "Ir", "Ir", "Ir", "Ir", "Ir", "Ir", "Ir", "Ir", "Ir", "Ir", "Ir", "Ir", "Ir", "Ir", "Ir", "Ir", "Ir", "Ir", "Ir", "Ir", "Ir", "Ir", "Ir", "Ir", "Ir", "Ir", "Ir", "Ir", "Ir", "Ir", "Ir", "Ir", "Ir", "Ir", "Ir", "Ir", "Ir", "Ir", "Ir", "Ir", "Ir", "Ir", "Ir", "Ir", "Ir", "Ir", "Ir", "Ir", "Ir", "Ir", "Ir", "Ir", "Ir", "Ir", "Ir", "Ir", "Ir", "Ir", "Ir", "Ir", "Ir", "Ir", "Ir", "Ir", "Ir", "Ir", "Ir", "Ir", "Ir", "Ir"], "cell": [[8.154992, 0.0, -0.0], [-0.0, 8.154992, -0.0], [0.0, 0.0, 21.099792]], "positions": [[0.678684, 7.547526, 16.382604], [2.037849, 1.568102, 17.001145], [0.678684, 3.905621, 17.550378], [2.037849, 6.122814, 18.220064], [0.678684, 0.233562, 18.90288], [2.037849, 2.520916, 19.515899], [0.678684, 4.768518, 20.141892], [2.037849, 7.015633, 20.797578], [0.678684, 1.164961, 0.329285], [2.037849, 3.412075, 0.98497], [0.678684, 5.659678, 1.610963], [2.037849, 7.947032, 2.223982], [0.678684, 2.05778, 2.906798], [2.037849, 4.274973, 3.576485], [0.678684, 6.612492, 4.125717], [2.037849, 0.633068, 4.744258], [2.037849, 3.47003, 15.294155], [0.678684, 5.645598, 14.675613], [2.037849, 7.983117, 14.126381], [0.678684, 2.045318, 13.456694], [2.037849, 4.311058, 12.773879], [0.678684, 6.598411, 12.160859], [2.037849, 0.691023, 11.534866], [0.678684, 2.938137, 10.879181], [2.037849, 5.242457, 10.247682], [0.678684, 7.489571, 9.591996], [2.037849, 1.582182, 8.966003], [0.678684, 3.869536, 8.352984], [2.037849, 6.135276, 7.670168], [0.678684, 0.197477, 7.000481], [2.037849, 2.534996, 6.451249], [0.678684, 4.710563, 5.832708], [3.397014, 7.547526, 16.382604], [4.75618, 1.568102, 17.001145], [3.397014, 3.905621, 17.550378], [4.75618, 6.122814, 18.220064], [3.397014, 0.233562, 18.90288], [4.75618, 2.520916, 19.515899], [3.397014, 4.768518, 20.141892], [4.75618, 7.015633, 20.797578], [3.397014, 1.164961, 0.329285], [4.75618, 3.412075, 0.98497], [3.397014, 5.659678, 1.610963], [4.75618, 7.947032, 2.223982], [3.397014, 2.05778, 2.906798], [4.75618, 4.274973, 3.576485], [3.397014, 6.612492, 4.125717], [4.75618, 0.633068, 4.744258], [4.75618, 3.47003, 15.294155], [3.397014, 5.645598, 14.675613], [4.75618, 7.983117, 14.126381], [3.397014, 2.045318, 13.456694], [4.75618, 4.311058, 12.773879], [3.397014, 6.598411, 12.160859], [4.75618, 0.691023, 11.534866], [3.397014, 2.938137, 10.879181], [4.75618, 5.242457, 10.247682], [3.397014, 7.489571, 9.591996], [4.75618, 1.582182, 8.966003], [3.397014, 3.869536, 8.352984], [4.75618, 6.135276, 7.670168], [3.397014, 0.197477, 7.000481], [4.75618, 2.534996, 6.451249], [3.397014, 4.710563, 5.832708], [6.115345, 7.547526, 16.382604], [7.47451, 1.568102, 17.001145], [6.115345, 3.905621, 17.550378], [7.47451, 6.122814, 18.220064], [6.115345, 0.233562, 18.90288], [7.47451, 2.520916, 19.515899], [6.115345, 4.768518, 20.141892], [7.47451, 7.015633, 20.797578], [6.115345, 1.164961, 0.329285], [7.47451, 3.412075, 0.98497], [6.115345, 5.659678, 1.610963], [7.47451, 7.947032, 2.223982], [6.115345, 2.05778, 2.906798], [7.47451, 4.274973, 3.576485], [6.115345, 6.612492, 4.125717], [7.47451, 0.633068, 4.744258], [7.47451, 3.47003, 15.294155], [6.115345, 5.645598, 14.675613], [7.47451, 7.983117, 14.126381], [6.115345, 2.045318, 13.456694], [7.47451, 4.311058, 12.773879], [6.115345, 6.598411, 12.160859], [7.47451, 0.691023, 11.534866], [6.115345, 2.938137, 10.879181], [7.47451, 5.242457, 10.247682], [6.115345, 7.489571, 9.591996], [7.47451, 1.582182, 8.966003], [6.115345, 3.869536, 8.352984], [7.47451, 6.135276, 7.670168], [6.115345, 0.197477, 7.000481], [7.47451, 2.534996, 6.451249], [6.115345, 4.710563, 5.832708]]}, "relaxed_by_dft_angstrom": {"symbols": ["Ir", "Ir", "Ir", "Ir", "Ir", "Ir", "Ir", "Ir", "Ir", "Ir", "Ir", "Ir", "Ir", "Ir", "Ir", "Ir", "Ir", "Ir", "Ir", "Ir", "Ir", "Ir", "Ir", "Ir", "Ir", "Ir", "Ir", "Ir", "Ir", "Ir", "Ir", "Ir", "Ir", "Ir", "Ir", "Ir", "Ir", "Ir", "Ir", "Ir", "Ir", "Ir", "Ir", "Ir", "Ir", "Ir", "Ir", "Ir", "Ir", "Ir", "Ir", "Ir", "Ir", "Ir", "Ir", "Ir", "Ir", "Ir", "Ir", "Ir", "Ir", "Ir", "Ir", "Ir", "Ir", "Ir", "Ir", "Ir", "Ir", "Ir", "Ir", "Ir", "Ir", "Ir", "Ir", "Ir", "Ir", "Ir", "Ir", "Ir", "Ir", "Ir", "Ir", "Ir", "Ir", "Ir", "Ir", "Ir", "Ir", "Ir", "Ir", "Ir", "Ir", "Ir", "Ir", "Ir"], "cell": [[8.154992, 0.0, 0.0], [0.0, 8.154992, 0.0], [0.0, 0.0, 21.099792]], "positions": [[0.678684, 7.545888, 16.38492], [2.037849, 1.570684, 17.001406], [0.678684, 3.912919, 17.555837], [2.037849, 6.133328, 18.237597], [0.678684, 0.245421, 18.905398], [2.037849, 2.519576, 19.513213], [0.678684, 4.77002, 20.144828], [2.037849, 7.016906, 20.796733], [0.678684, 1.163688, 0.330129], [2.037849, 3.410573, 0.982035], [0.678684, 5.661018, 1.613649], [2.037849, 7.935173, 2.221464], [0.678684, 2.047265, 2.889265], [2.037849, 4.267675, 3.571025], [0.678684, 6.609909, 4.125457], [2.037849, 0.634706, 4.741943], [2.037849, 3.468392, 15.291839], [0.678684, 5.64818, 14.675353], [2.037849, 7.990415, 14.120921], [0.678684, 2.055832, 13.439161], [2.037849, 4.322917, 12.77136], [0.678684, 6.597072, 12.163545], [2.037849, 0.692524, 11.531931], [0.678684, 2.93941, 10.880025], [2.037849, 5.241184, 10.246837], [0.678684, 7.488069, 9.594932], [2.037849, 1.583522, 8.963317], [0.678684, 3.857677, 8.355502], [2.037849, 6.124761, 7.687701], [0.678684, 0.190179, 7.005941], [2.037849, 2.532413, 6.45151], [0.678684, 4.712202, 5.835024], [3.397014, 7.545888, 16.38492], [4.75618, 1.570684, 17.001406], [3.397014, 3.912919, 17.555837], [4.75618, 6.133328, 18.237597], [3.397014, 0.245421, 18.905398], [4.75618, 2.519576, 19.513213], [3.397014, 4.77002, 20.144828], [4.75618, 7.016906, 20.796733], [3.397014, 1.163688, 0.330129], [4.75618, 3.410573, 0.982035], [3.397014, 5.661018, 1.613649], [4.75618, 7.935173, 2.221464], [3.397014, 2.047265, 2.889265], [4.75618, 4.267675, 3.571025], [3.397014, 6.609909, 4.125457], [4.75618, 0.634706, 4.741943], [4.75618, 3.468392, 15.291839], [3.397014, 5.64818, 14.675353], [4.75618, 7.990415, 14.120921], [3.397014, 2.055832, 13.439161], [4.75618, 4.322917, 12.77136], [3.397014, 6.597072, 12.163545], [4.75618, 0.692524, 11.531931], [3.397014, 2.93941, 10.880025], [4.75618, 5.241184, 10.246837], [3.397014, 7.488069, 9.594932], [4.75618, 1.583522, 8.963317], [3.397014, 3.857677, 8.355502], [4.75618, 6.124761, 7.687701], [3.397014, 0.190179, 7.005941], [4.75618, 2.532413, 6.45151], [3.397014, 4.712202, 5.835024], [6.115345, 7.545888, 16.38492], [7.47451, 1.570684, 17.001406], [6.115345, 3.912919, 17.555837], [7.47451, 6.133328, 18.237597], [6.115345, 0.245421, 18.905398], [7.47451, 2.519576, 19.513213], [6.115345, 4.77002, 20.144828], [7.47451, 7.016906, 20.796733], [6.115345, 1.163688, 0.330129], [7.47451, 3.410573, 0.982035], [6.115345, 5.661018, 1.613649], [7.47451, 7.935173, 2.221464], [6.115345, 2.047265, 2.889265], [7.47451, 4.267675, 3.571025], [6.115345, 6.609909, 4.125457], [7.47451, 0.634706, 4.741943], [7.47451, 3.468392, 15.291839], [6.115345, 5.64818, 14.675353], [7.47451, 7.990415, 14.120921], [6.115345, 2.055832, 13.439161], [7.47451, 4.322917, 12.77136], [6.115345, 6.597072, 12.163545], [7.47451, 0.692524, 11.531931], [6.115345, 2.93941, 10.880025], [7.47451, 5.241184, 10.246837], [6.115345, 7.488069, 9.594932], [7.47451, 1.583522, 8.963317], [6.115345, 3.857677, 8.355502], [7.47451, 6.124761, 7.687701], [6.115345, 0.190179, 7.005941], [7.47451, 2.532413, 6.45151], [6.115345, 4.712202, 5.835024]]}}, {"cell": "Σ9(221) tilt boundary with one Au", "site": "in place of one Ir, 0.1 Å from site 2, with like sites only 2.72 Å apart, 10 neighbours at 2.57–2.81 Å and the next at 3.30", "energy_from_the_grain_eV": -0.482, "k_mesh": [4, 4, 2], "energy_eV": -1148279.8368399122, "stress_GPa": [[1.4223, -0.0, -0.0], [-0.0, -0.6136, -0.4168], [-0.0, -0.4168, -1.2819]], "total_site_moment_bohr_magnetons": 0.0, "start_made_by": "relaxation in the learned potential PET-OMat", "start_angstrom": {"symbols": ["Ir", "Ir", "Ir", "Ir", "Ir", "Ir", "Ir", "Ir", "Ir", "Ir", "Ir", "Ir", "Ir", "Ir", "Ir", "Ir", "Ir", "Ir", "Ir", "Ir", "Ir", "Ir", "Ir", "Ir", "Ir", "Ir", "Ir", "Ir", "Ir", "Ir", "Ir", "Ir", "Ir", "Ir", "Ir", "Ir", "Ir", "Ir", "Ir", "Ir", "Ir", "Ir", "Ir", "Ir", "Ir", "Ir", "Ir", "Ir", "Ir", "Ir", "Ir", "Ir", "Ir", "Ir", "Ir", "Ir", "Ir", "Ir", "Ir", "Ir", "Ir", "Ir", "Ir", "Ir", "Ir", "Ir", "Ir", "Ir", "Ir", "Ir", "Ir", "Ir", "Ir", "Ir", "Ir", "Ir", "Ir", "Ir", "Ir", "Ir", "Ir", "Au", "Ir", "Ir", "Ir", "Ir", "Ir", "Ir", "Ir", "Ir", "Ir", "Ir", "Ir", "Ir", "Ir", "Ir"], "cell": [[8.154992, 0.0, 0.0], [0.0, 8.154992, 0.0], [0.0, 0.0, 21.099792]], "positions": [[0.678419, 7.583125, 16.385149], [2.038793, 1.597807, 17.037241], [0.676865, 3.955553, 17.535746], [2.038793, 6.166517, 18.246367], [0.68252, 0.263892, 18.924146], [2.038793, 2.552224, 19.52459], [0.67774, 4.799736, 20.146969], [2.038793, 7.037749, 20.809881], [0.681272, 1.188066, 0.341228], [2.038793, 3.436733, 0.987254], [0.679483, 5.683168, 1.622372], [2.038793, 7.953149, 2.230892], [0.680225, 2.068446, 2.895961], [2.038793, 4.287756, 3.571373], [0.679326, 6.623552, 4.140014], [2.038793, 0.650045, 4.742436], [2.038793, 3.428272, 15.283189], [0.711934, 5.625128, 14.703224], [2.038793, 7.951452, 14.108018], [0.678182, 2.027806, 13.436747], [2.038793, 4.292132, 12.771752], [0.66834, 6.572639, 12.177644], [2.038793, 0.666337, 11.526547], [0.679419, 2.921313, 10.874496], [2.038793, 5.22691, 10.249486], [0.680635, 7.470674, 9.591268], [2.038793, 1.574729, 8.974411], [0.679814, 3.845211, 8.353663], [2.038793, 6.111604, 7.689426], [0.681582, 0.171779, 6.99867], [2.038793, 2.522232, 6.460329], [0.68077, 4.700597, 5.834066], [3.399167, 7.583125, 16.385149], [4.743032, 1.605302, 17.053663], [3.400721, 3.955553, 17.535746], [4.762303, 6.166917, 18.2368], [3.395067, 0.263892, 18.924146], [4.753356, 2.551856, 19.534034], [3.399847, 4.799736, 20.146969], [4.758065, 7.03928, 20.808252], [3.396314, 1.188066, 0.341228], [4.756458, 3.436028, 0.991367], [3.398103, 5.683168, 1.622372], [4.757206, 7.954536, 2.228722], [3.397361, 2.068446, 2.895961], [4.756772, 4.287365, 3.573502], [3.39826, 6.623552, 4.140014], [4.75744, 0.649996, 4.742038], [4.760386, 3.401042, 15.287373], [3.365652, 5.625128, 14.703224], [4.737804, 7.992651, 14.111006], [3.399404, 2.027806, 13.436747], [4.743028, 4.289064, 12.748203], [3.409247, 6.572639, 12.177644], [4.755746, 0.668487, 11.524949], [3.398168, 2.921313, 10.874496], [4.756088, 5.22505, 10.245861], [3.396951, 7.470674, 9.591268], [4.755818, 1.568126, 8.95698], [3.397773, 3.845211, 8.353663], [4.755585, 6.109489, 7.685789], [3.396005, 0.171779, 6.99867], [4.756526, 2.52607, 6.457561], [3.396816, 4.700597, 5.834066], [6.116289, 7.662089, 16.395965], [7.489546, 1.605302, 17.053663], [6.116289, 3.930714, 17.569668], [7.470276, 6.166917, 18.2368], [6.116289, 0.278602, 18.930376], [7.479222, 2.551856, 19.534034], [6.116289, 4.799826, 20.151219], [7.474513, 7.03928, 20.808252], [6.116289, 1.189622, 0.342887], [7.476121, 3.436028, 0.991367], [6.116289, 5.683074, 1.623456], [7.475372, 7.954536, 2.228722], [6.116289, 2.068468, 2.898732], [7.475806, 4.287365, 3.573502], [6.116289, 6.623737, 4.140031], [7.475138, 0.649996, 4.742038], [7.472192, 3.401042, 15.287373], [6.116289, 5.661445, 14.781711], [7.494774, 7.992651, 14.111006], [6.116289, 2.042404, 13.432276], [7.48955, 4.289064, 12.748203], [6.116289, 6.58184, 12.121478], [7.476833, 0.668487, 11.524949], [6.116289, 2.921866, 10.883327], [7.47649, 5.22505, 10.245861], [6.116289, 7.475126, 9.580208], [7.47676, 1.568126, 8.95698], [6.116289, 3.844181, 8.355733], [7.476993, 6.109489, 7.685789], [6.116289, 0.178257, 7.008715], [7.476052, 2.52607, 6.457561], [6.116289, 4.701749, 5.83428]]}, "relaxed_by_dft_angstrom": {"symbols": ["Ir", "Ir", "Ir", "Ir", "Ir", "Ir", "Ir", "Ir", "Ir", "Ir", "Ir", "Ir", "Ir", "Ir", "Ir", "Ir", "Ir", "Ir", "Ir", "Ir", "Ir", "Ir", "Ir", "Ir", "Ir", "Ir", "Ir", "Ir", "Ir", "Ir", "Ir", "Ir", "Ir", "Ir", "Ir", "Ir", "Ir", "Ir", "Ir", "Ir", "Ir", "Ir", "Ir", "Ir", "Ir", "Ir", "Ir", "Ir", "Ir", "Ir", "Ir", "Ir", "Ir", "Ir", "Ir", "Ir", "Ir", "Ir", "Ir", "Ir", "Ir", "Ir", "Ir", "Ir", "Ir", "Ir", "Ir", "Ir", "Ir", "Ir", "Ir", "Ir", "Ir", "Ir", "Ir", "Ir", "Ir", "Ir", "Ir", "Ir", "Ir", "Au", "Ir", "Ir", "Ir", "Ir", "Ir", "Ir", "Ir", "Ir", "Ir", "Ir", "Ir", "Ir", "Ir", "Ir"], "cell": [[8.154992, 0.0, 0.0], [0.0, 8.154992, 0.0], [0.0, 0.0, 21.099792]], "positions": [[0.682035, 7.579335, 16.3861], [2.038793, 1.593796, 17.029154], [0.676643, 3.951737, 17.542345], [2.038793, 6.162424, 18.244724], [0.684351, 0.264199, 18.929049], [2.038793, 2.551327, 19.523646], [0.678074, 4.799878, 20.148591], [2.038793, 7.037124, 20.808599], [0.681679, 1.18878, 0.34047], [2.038793, 3.436171, 0.98859], [0.67927, 5.68441, 1.622078], [2.038793, 7.956563, 2.231547], [0.679956, 2.071302, 2.898245], [2.038793, 4.291804, 3.570478], [0.679629, 6.624306, 4.139306], [2.038793, 0.650047, 4.742574], [2.038793, 3.435008, 15.289579], [0.713751, 5.625202, 14.694754], [2.038793, 7.95201, 14.113573], [0.675267, 2.02625, 13.438367], [2.038793, 4.28458, 12.77213], [0.669427, 6.573528, 12.173426], [2.038793, 0.666818, 11.532785], [0.680761, 2.920839, 10.873363], [2.038793, 5.227637, 10.248565], [0.680655, 7.47178, 9.594144], [2.038793, 1.573055, 8.973758], [0.680927, 3.845987, 8.354452], [2.038793, 6.113497, 7.68923], [0.682022, 0.170209, 6.994949], [2.038793, 2.522509, 6.459259], [0.680086, 4.70055, 5.834289], [3.395551, 7.579335, 16.3861], [4.739321, 1.599551, 17.043771], [3.400943, 3.951737, 17.542345], [4.759853, 6.162782, 18.236616], [3.393235, 0.264199, 18.929049], [4.752719, 2.550958, 19.534709], [3.399512, 4.799878, 20.148591], [4.760792, 7.041165, 20.80854], [3.395907, 1.18878, 0.34047], [4.757068, 3.436336, 0.991372], [3.398317, 5.68441, 1.622078], [4.757181, 7.959264, 2.230419], [3.39763, 2.071302, 2.898245], [4.757429, 4.291336, 3.571211], [3.397957, 6.624306, 4.139306], [4.756705, 0.650694, 4.74351], [4.761481, 3.40599, 15.29353], [3.363835, 5.625202, 14.694754], [4.747592, 7.988546, 14.116924], [3.402319, 2.02625, 13.438367], [4.742204, 4.28319, 12.745297], [3.408159, 6.573528, 12.173426], [4.755462, 0.67277, 11.526282], [3.396825, 2.920839, 10.873363], [4.757584, 5.22646, 10.244404], [3.396931, 7.47178, 9.594144], [4.755548, 1.5666, 8.95675], [3.396659, 3.845987, 8.354452], [4.754219, 6.111905, 7.681949], [3.395564, 0.170209, 6.994949], [4.757574, 2.526611, 6.461006], [3.3975, 4.70055, 5.834289], [6.116289, 7.646874, 16.403833], [7.493257, 1.599551, 17.043771], [6.116289, 3.927858, 17.57328], [7.472726, 6.162782, 18.236616], [6.116289, 0.283648, 18.921613], [7.47986, 2.550958, 19.534709], [6.116289, 4.798907, 20.151526], [7.471786, 7.041165, 20.80854], [6.116289, 1.189157, 0.341992], [7.47551, 3.436336, 0.991372], [6.116289, 5.683471, 1.623131], [7.475397, 7.959264, 2.230419], [6.116289, 2.070643, 2.901751], [7.475149, 4.291336, 3.571211], [6.116289, 6.624297, 4.138409], [7.475873, 0.650694, 4.74351], [7.471097, 3.40599, 15.29353], [6.116289, 5.660144, 14.766237], [7.484986, 7.988546, 14.116924], [6.116289, 2.042988, 13.43815], [7.490374, 4.28319, 12.745297], [6.116289, 6.587348, 12.113651], [7.477116, 0.67277, 11.526282], [6.116289, 2.918671, 10.880146], [7.474994, 5.22646, 10.244404], [6.116289, 7.47721, 9.581444], [7.47703, 1.5666, 8.95675], [6.116289, 3.848295, 8.358947], [7.47836, 6.111905, 7.681949], [6.116289, 0.1813, 7.009358], [7.475004, 2.526611, 6.461006], [6.116289, 4.702457, 5.836079]]}}, {"cell": "Σ9(221) tilt boundary with one Au", "site": "in place of one Ir, 0.1 Å from site 3, with like sites only 2.72 Å apart, 12 neighbours at 2.71–3.26 Å and the next at 3.72", "energy_from_the_grain_eV": -0.455, "k_mesh": [4, 4, 2], "energy_eV": -1148279.8064802615, "stress_GPa": [[1.0749, -0.0, -0.0], [-0.0, -0.1913, 0.4995], [-0.0, 0.4995, -1.5265]], "total_site_moment_bohr_magnetons": 0.0, "start_made_by": "relaxation in the learned potential PET-OMat", "start_angstrom": {"symbols": ["Ir", "Ir", "Ir", "Ir", "Ir", "Ir", "Ir", "Ir", "Ir", "Ir", "Ir", "Ir", "Ir", "Ir", "Ir", "Ir", "Ir", "Ir", "Au", "Ir", "Ir", "Ir", "Ir", "Ir", "Ir", "Ir", "Ir", "Ir", "Ir", "Ir", "Ir", "Ir", "Ir", "Ir", "Ir", "Ir", "Ir", "Ir", "Ir", "Ir", "Ir", "Ir", "Ir", "Ir", "Ir", "Ir", "Ir", "Ir", "Ir", "Ir", "Ir", "Ir", "Ir", "Ir", "Ir", "Ir", "Ir", "Ir", "Ir", "Ir", "Ir", "Ir", "Ir", "Ir", "Ir", "Ir", "Ir", "Ir", "Ir", "Ir", "Ir", "Ir", "Ir", "Ir", "Ir", "Ir", "Ir", "Ir", "Ir", "Ir", "Ir", "Ir", "Ir", "Ir", "Ir", "Ir", "Ir", "Ir", "Ir", "Ir", "Ir", "Ir", "Ir", "Ir", "Ir", "Ir"], "cell": [[8.154992, 0.0, 0.0], [0.0, 8.154992, 0.0], [0.0, 0.0, 21.099792]], "positions": [[0.648339, 7.480234, 16.433665], [2.038793, 1.539541, 17.007674], [0.680976, 3.881794, 17.575615], [2.038793, 6.117296, 18.249499], [0.680276, 0.237135, 18.924486], [2.038793, 2.501596, 19.528739], [0.679509, 4.750797, 20.160954], [2.038793, 7.002394, 20.806829], [0.678629, 1.151288, 0.343677], [2.038793, 3.398138, 0.99202], [0.679134, 5.649782, 1.620945], [2.038793, 7.924703, 2.229208], [0.680131, 2.038253, 2.89931], [2.038793, 4.257684, 3.579145], [0.679401, 6.606568, 4.127395], [2.038793, 0.629981, 4.747532], [2.038793, 3.474032, 15.299016], [0.670968, 5.652264, 14.684052], [2.038793, 8.088325, 14.17893], [0.647608, 2.129148, 13.402555], [2.038793, 4.359864, 12.775198], [0.6675, 6.61114, 12.141052], [2.038793, 0.724555, 11.494337], [0.678695, 2.966845, 10.870463], [2.038793, 5.261953, 10.244904], [0.677524, 7.508718, 9.593764], [2.038793, 1.604818, 8.962177], [0.67958, 3.875957, 8.348057], [2.038793, 6.14134, 7.688569], [0.679458, 0.206663, 7.009342], [2.038793, 2.540523, 6.454744], [0.680747, 4.722805, 5.836711], [3.429247, 7.480234, 16.433665], [4.752425, 1.551173, 16.98166], [3.396611, 3.881794, 17.575615], [4.75688, 6.109938, 18.263561], [3.397311, 0.237135, 18.924486], [4.757223, 2.501469, 19.519471], [3.398077, 4.750797, 20.160954], [4.758412, 7.005314, 20.809682], [3.398957, 1.151288, 0.343677], [4.757419, 3.396108, 0.994302], [3.398452, 5.649782, 1.620945], [4.757353, 7.925419, 2.230029], [3.397455, 2.038253, 2.89931], [4.757121, 4.25587, 3.581139], [3.398185, 6.606568, 4.127395], [4.758258, 0.628369, 4.74864], [4.754438, 3.495565, 15.303505], [3.406618, 5.652264, 14.684052], [4.801406, 8.027555, 14.135467], [3.429978, 2.129148, 13.402555], [4.759532, 4.354072, 12.7638], [3.410087, 6.61114, 12.141052], [4.747555, 0.717544, 11.534776], [3.398891, 2.966845, 10.870463], [4.759969, 5.260998, 10.238561], [3.400062, 7.508718, 9.593764], [4.758201, 1.603996, 8.95982], [3.398006, 3.875957, 8.348057], [4.756668, 6.140937, 7.683154], [3.398128, 0.206663, 7.009342], [4.758101, 2.544403, 6.444799], [3.396839, 4.722805, 5.836711], [6.116289, 7.518695, 16.408292], [7.480153, 1.551173, 16.98166], [6.116289, 3.889392, 17.576681], [7.475698, 6.109938, 18.263561], [6.116289, 0.23619, 18.91561], [7.475355, 2.501469, 19.519471], [6.116289, 4.755528, 20.153324], [7.474166, 7.005314, 20.809682], [6.116289, 1.151572, 0.339699], [7.475159, 3.396108, 0.994302], [6.116289, 5.647449, 1.622058], [7.475225, 7.925419, 2.230029], [6.116289, 2.038665, 2.896461], [7.475458, 4.25587, 3.581139], [6.116289, 6.605472, 4.128172], [7.47432, 0.628369, 4.74864], [7.47814, 3.495565, 15.303505], [6.116289, 5.674789, 14.661553], [7.431172, 8.027555, 14.135467], [6.116289, 2.084631, 13.44565], [7.473046, 4.354072, 12.7638], [6.116289, 6.621655, 12.162492], [7.485023, 0.717544, 11.534776], [6.116289, 2.956483, 10.875154], [7.472609, 5.260998, 10.238561], [6.116289, 7.508577, 9.591023], [7.474377, 1.603996, 8.95982], [6.116289, 3.879833, 8.36161], [7.47591, 6.140937, 7.683154], [6.116289, 0.208519, 7.01326], [7.474477, 2.544403, 6.444799], [6.116289, 4.722108, 5.839777]]}, "relaxed_by_dft_angstrom": {"symbols": ["Ir", "Ir", "Ir", "Ir", "Ir", "Ir", "Ir", "Ir", "Ir", "Ir", "Ir", "Ir", "Ir", "Ir", "Ir", "Ir", "Ir", "Ir", "Au", "Ir", "Ir", "Ir", "Ir", "Ir", "Ir", "Ir", "Ir", "Ir", "Ir", "Ir", "Ir", "Ir", "Ir", "Ir", "Ir", "Ir", "Ir", "Ir", "Ir", "Ir", "Ir", "Ir", "Ir", "Ir", "Ir", "Ir", "Ir", "Ir", "Ir", "Ir", "Ir", "Ir", "Ir", "Ir", "Ir", "Ir", "Ir", "Ir", "Ir", "Ir", "Ir", "Ir", "Ir", "Ir", "Ir", "Ir", "Ir", "Ir", "Ir", "Ir", "Ir", "Ir", "Ir", "Ir", "Ir", "Ir", "Ir", "Ir", "Ir", "Ir", "Ir", "Ir", "Ir", "Ir", "Ir", "Ir", "Ir", "Ir", "Ir", "Ir", "Ir", "Ir", "Ir", "Ir", "Ir", "Ir"], "cell": [[8.154992, 0.0, 0.0], [0.0, 8.154992, 0.0], [0.0, 0.0, 21.099792]], "positions": [[0.654733, 7.479594, 16.434044], [2.038793, 1.541808, 17.0164], [0.681912, 3.87601, 17.57617], [2.038793, 6.108151, 18.249051], [0.677767, 0.229128, 18.921614], [2.038793, 2.49744, 19.53052], [0.678044, 4.745512, 20.161415], [2.038793, 6.998426, 20.805686], [0.67898, 1.148576, 0.344438], [2.038793, 3.393826, 0.991902], [0.679239, 5.645517, 1.621078], [2.038793, 7.922377, 2.228102], [0.6809, 2.033145, 2.90222], [2.038793, 4.252681, 3.581928], [0.679792, 6.602939, 4.123126], [2.038793, 0.624094, 4.749742], [2.038793, 3.479191, 15.297217], [0.670949, 5.658548, 14.683048], [2.038793, 8.090436, 14.175434], [0.647652, 2.131197, 13.410271], [2.038793, 4.364301, 12.768803], [0.664426, 6.614328, 12.136272], [2.038793, 0.729321, 11.490858], [0.680013, 2.97058, 10.87061], [2.038793, 5.267321, 10.244653], [0.677696, 7.512801, 9.59165], [2.038793, 1.610986, 8.959214], [0.678086, 3.883679, 8.348173], [2.038793, 6.14834, 7.688253], [0.679629, 0.215061, 7.012914], [2.038793, 2.543376, 6.45286], [0.681362, 4.728832, 5.838692], [3.422853, 7.479594, 16.434044], [4.755706, 1.545715, 16.981368], [3.395674, 3.87601, 17.57617], [4.755447, 6.103334, 18.257132], [3.399819, 0.229128, 18.921614], [4.757345, 2.495601, 19.520543], [3.399542, 4.745512, 20.161415], [4.758935, 6.999967, 20.8099], [3.398607, 1.148576, 0.344438], [4.756844, 3.392909, 0.995729], [3.398347, 5.645517, 1.621078], [4.757467, 7.923739, 2.228594], [3.396686, 2.033145, 2.90222], [4.757241, 4.250847, 3.584066], [3.397794, 6.602939, 4.123126], [4.759077, 0.620821, 4.750706], [4.753873, 3.501961, 15.305123], [3.406638, 5.658548, 14.683048], [4.80007, 8.034327, 14.14556], [3.429934, 2.131197, 13.410271], [4.758549, 4.353848, 12.763594], [3.41316, 6.614328, 12.136272], [4.749458, 0.721313, 11.534835], [3.397573, 2.97058, 10.87061], [4.759339, 5.26456, 10.239361], [3.39989, 7.512801, 9.59165], [4.758483, 1.610573, 8.960465], [3.3995, 3.883679, 8.348173], [4.758306, 6.148332, 7.679665], [3.397957, 0.215061, 7.012914], [4.756167, 2.547008, 6.441584], [3.396225, 4.728832, 5.838692], [6.116289, 7.511402, 16.411348], [7.476872, 1.545715, 16.981368], [6.116289, 3.878538, 17.581658], [7.477131, 6.103334, 18.257132], [6.116289, 0.229841, 18.916232], [7.475233, 2.495601, 19.520543], [6.116289, 4.751705, 20.148331], [7.473643, 6.999967, 20.8099], [6.116289, 1.148573, 0.341811], [7.475734, 3.392909, 0.995729], [6.116289, 5.641058, 1.621974], [7.475111, 7.923739, 2.228594], [6.116289, 2.033547, 2.897464], [7.475337, 4.250847, 3.584066], [6.116289, 6.600449, 4.122205], [7.473501, 0.620821, 4.750706], [7.478705, 3.501961, 15.305123], [6.116289, 5.675539, 14.658396], [7.432508, 8.034327, 14.14556], [6.116289, 2.090158, 13.442877], [7.474029, 4.353848, 12.763594], [6.116289, 6.625091, 12.157015], [7.48312, 0.721313, 11.534835], [6.116289, 2.958343, 10.87368], [7.473239, 5.26456, 10.239361], [6.116289, 7.516641, 9.591394], [7.474095, 1.610573, 8.960465], [6.116289, 3.887833, 8.35984], [7.474272, 6.148332, 7.679665], [6.116289, 0.215636, 7.014619], [7.476411, 2.547008, 6.441584], [6.116289, 4.725514, 5.84077]]}}, {"cell": "Σ9(221) tilt boundary with one Au", "site": "in place of one Ir, 0.1 Å from site 4, with like sites only 2.72 Å apart, 11 neighbours at 2.70–2.86 Å and the next at 3.76", "energy_from_the_grain_eV": -0.369, "k_mesh": [4, 4, 2], "energy_eV": -1148279.7244483123, "stress_GPa": [[0.9969, -0.0, -0.0], [-0.0, -0.6281, -0.0533], [-0.0, -0.0533, -1.2632]], "total_site_moment_bohr_magnetons": 0.0, "start_made_by": "relaxation in the learned potential PET-OMat", "start_angstrom": {"symbols": ["Ir", "Ir", "Ir", "Ir", "Ir", "Ir", "Ir", "Ir", "Ir", "Ir", "Ir", "Ir", "Ir", "Ir", "Ir", "Ir", "Ir", "Ir", "Ir", "Ir", "Ir", "Ir", "Ir", "Ir", "Ir", "Ir", "Ir", "Ir", "Au", "Ir", "Ir", "Ir", "Ir", "Ir", "Ir", "Ir", "Ir", "Ir", "Ir", "Ir", "Ir", "Ir", "Ir", "Ir", "Ir", "Ir", "Ir", "Ir", "Ir", "Ir", "Ir", "Ir", "Ir", "Ir", "Ir", "Ir", "Ir", "Ir", "Ir", "Ir", "Ir", "Ir", "Ir", "Ir", "Ir", "Ir", "Ir", "Ir", "Ir", "Ir", "Ir", "Ir", "Ir", "Ir", "Ir", "Ir", "Ir", "Ir", "Ir", "Ir", "Ir", "Ir", "Ir", "Ir", "Ir", "Ir", "Ir", "Ir", "Ir", "Ir", "Ir", "Ir", "Ir", "Ir", "Ir", "Ir"], "cell": [[8.154992, 0.0, 0.0], [0.0, 8.154992, 0.0], [0.0, 0.0, 21.099792]], "positions": [[0.679849, 7.551886, 16.392419], [2.038793, 1.575107, 17.005062], [0.679522, 3.918929, 17.559597], [2.038793, 6.140773, 18.242865], [0.679712, 0.253552, 18.908567], [2.038793, 2.526843, 19.515162], [0.67966, 4.776497, 20.146573], [2.038793, 7.026956, 20.798609], [0.67984, 1.170868, 0.332797], [2.038793, 3.417829, 0.983789], [0.680879, 5.673495, 1.606592], [2.038793, 7.942759, 2.229838], [0.680035, 2.053998, 2.891014], [2.038793, 4.279727, 3.558065], [0.679575, 6.614135, 4.127653], [2.038793, 0.642691, 4.755769], [2.038793, 3.472521, 15.29864], [0.678236, 5.652482, 14.690845], [2.038793, 7.990347, 14.128753], [0.678442, 2.054768, 13.45515], [2.038793, 4.319104, 12.795757], [0.678287, 6.597283, 12.17443], [2.038793, 0.693369, 11.541101], [0.679596, 2.9445, 10.897401], [2.038793, 5.227842, 10.292904], [0.665954, 7.494955, 9.624206], [2.038793, 1.575958, 8.97506], [0.665782, 3.836492, 8.373593], [2.038793, 6.149169, 7.597041], [0.652872, 0.252893, 7.020181], [2.038793, 2.545652, 6.47261], [0.651176, 4.663079, 5.796208], [3.397738, 7.551886, 16.392419], [4.757361, 1.57518, 17.003132], [3.398064, 3.918929, 17.559597], [4.757006, 6.140051, 18.242244], [3.397874, 0.253552, 18.908567], [4.75691, 2.526095, 19.514509], [3.397926, 4.776497, 20.146573], [4.757427, 7.025763, 20.796151], [3.397746, 1.170868, 0.332797], [4.756291, 3.416771, 0.982617], [3.396708, 5.673495, 1.606592], [4.75605, 7.941573, 2.221508], [3.397552, 2.053998, 2.891014], [4.759899, 4.280952, 3.551749], [3.398011, 6.614135, 4.127653], [4.759578, 0.639835, 4.738019], [4.75952, 3.47269, 15.299569], [3.399351, 5.652482, 14.690845], [4.756958, 7.993861, 14.133246], [3.399144, 2.054768, 13.45515], [4.75727, 4.326952, 12.784981], [3.399299, 6.597283, 12.17443], [4.753439, 0.688341, 11.541141], [3.39799, 2.9445, 10.897401], [4.74591, 5.242904, 10.250175], [3.411632, 7.494955, 9.624206], [4.756188, 1.593161, 8.983573], [3.411804, 3.836492, 8.373593], [4.803847, 6.118017, 7.695389], [3.424714, 0.252893, 7.020181], [4.765117, 2.51895, 6.46922], [3.42641, 4.663079, 5.796208], [6.116289, 7.550403, 16.391848], [7.475217, 1.57518, 17.003132], [6.116289, 3.918919, 17.560885], [7.475572, 6.140051, 18.242244], [6.116289, 0.253094, 18.908255], [7.475669, 2.526095, 19.514509], [6.116289, 4.776506, 20.14756], [7.475151, 7.025763, 20.796151], [6.116289, 1.170331, 0.332058], [7.476287, 3.416771, 0.982617], [6.116289, 5.669357, 1.613247], [7.476529, 7.941573, 2.221508], [6.116289, 2.056331, 2.888978], [7.47268, 4.280952, 3.551749], [6.116289, 6.614094, 4.12574], [7.473, 0.639835, 4.738019], [7.473059, 3.47269, 15.299569], [6.116289, 5.651736, 14.684125], [7.47562, 7.993861, 14.133246], [6.116289, 2.052524, 13.435431], [7.475308, 4.326952, 12.784981], [6.116289, 6.59704, 12.173953], [7.47914, 0.688341, 11.541141], [6.116289, 2.944195, 10.899211], [7.486668, 5.242904, 10.250175], [6.116289, 7.500879, 9.598464], [7.476391, 1.593161, 8.983573], [6.116289, 3.860563, 8.367485], [7.428731, 6.118017, 7.695389], [6.116289, 0.181746, 7.00059], [7.467461, 2.51895, 6.46922], [6.116289, 4.696364, 5.830399]]}, "relaxed_by_dft_angstrom": {"symbols": ["Ir", "Ir", "Ir", "Ir", "Ir", "Ir", "Ir", "Ir", "Ir", "Ir", "Ir", "Ir", "Ir", "Ir", "Ir", "Ir", "Ir", "Ir", "Ir", "Ir", "Ir", "Ir", "Ir", "Ir", "Ir", "Ir", "Ir", "Ir", "Au", "Ir", "Ir", "Ir", "Ir", "Ir", "Ir", "Ir", "Ir", "Ir", "Ir", "Ir", "Ir", "Ir", "Ir", "Ir", "Ir", "Ir", "Ir", "Ir", "Ir", "Ir", "Ir", "Ir", "Ir", "Ir", "Ir", "Ir", "Ir", "Ir", "Ir", "Ir", "Ir", "Ir", "Ir", "Ir", "Ir", "Ir", "Ir", "Ir", "Ir", "Ir", "Ir", "Ir", "Ir", "Ir", "Ir", "Ir", "Ir", "Ir", "Ir", "Ir", "Ir", "Ir", "Ir", "Ir", "Ir", "Ir", "Ir", "Ir", "Ir", "Ir", "Ir", "Ir", "Ir", "Ir", "Ir", "Ir"], "cell": [[8.154992, 0.0, 0.0], [0.0, 8.154992, 0.0], [0.0, 0.0, 21.099792]], "positions": [[0.679745, 7.553128, 16.392704], [2.038793, 1.574795, 17.00778], [0.678024, 3.920761, 17.554991], [2.038793, 6.137589, 18.241086], [0.680943, 0.250007, 18.90946], [2.038793, 2.527402, 19.515899], [0.679205, 4.773774, 20.146655], [2.038793, 7.022573, 20.799666], [0.679756, 1.169437, 0.331319], [2.038793, 3.414917, 0.985645], [0.681115, 5.669206, 1.607786], [2.038793, 7.944723, 2.226818], [0.679083, 2.048375, 2.894796], [2.038793, 4.272719, 3.567887], [0.676474, 6.606843, 4.117682], [2.038793, 0.632123, 4.755326], [2.038793, 3.470662, 15.298589], [0.677769, 5.650105, 14.693265], [2.038793, 7.984394, 14.124628], [0.676835, 2.053503, 13.456899], [2.038793, 4.317922, 12.801027], [0.679562, 6.599306, 12.173673], [2.038793, 0.698015, 11.543628], [0.681207, 2.947163, 10.894943], [2.038793, 5.228367, 10.299065], [0.667161, 7.495553, 9.61845], [2.038793, 1.578692, 8.975827], [0.668187, 3.843994, 8.370765], [2.038793, 6.156468, 7.590924], [0.654299, 0.262458, 7.019091], [2.038793, 2.549276, 6.461637], [0.648626, 4.676024, 5.804617], [3.397841, 7.553128, 16.392704], [4.756314, 1.575381, 17.006168], [3.399562, 3.920761, 17.554991], [4.756624, 6.137097, 18.240538], [3.396644, 0.250007, 18.90946], [4.756233, 2.524654, 19.515491], [3.398381, 4.773774, 20.146655], [4.757908, 7.021717, 20.796625], [3.397831, 1.169437, 0.331319], [4.755598, 3.412919, 0.984456], [3.396471, 5.669206, 1.607786], [4.756964, 7.942765, 2.21845], [3.398503, 2.048375, 2.894796], [4.754992, 4.274568, 3.558805], [3.401112, 6.606843, 4.117682], [4.756482, 0.63169, 4.741572], [4.761476, 3.470864, 15.298809], [3.399818, 5.650105, 14.693265], [4.756456, 7.993902, 14.133987], [3.400752, 2.053503, 13.456899], [4.757136, 4.326275, 12.784818], [3.398024, 6.599306, 12.173673], [4.753045, 0.690121, 11.542165], [3.396379, 2.947163, 10.894943], [4.748242, 5.245241, 10.250809], [3.410425, 7.495553, 9.61845], [4.75679, 1.599288, 8.98771], [3.409399, 3.843994, 8.370765], [4.811651, 6.125027, 7.691005], [3.423287, 0.262458, 7.019091], [4.762963, 2.519521, 6.469738], [3.42896, 4.676024, 5.804617], [6.116289, 7.550311, 16.392377], [7.476264, 1.575381, 17.006168], [6.116289, 3.919203, 17.559464], [7.475954, 6.137097, 18.240538], [6.116289, 0.249651, 18.908745], [7.476345, 2.524654, 19.515491], [6.116289, 4.774468, 20.148085], [7.474671, 7.021717, 20.796625], [6.116289, 1.169912, 0.329826], [7.47698, 3.412919, 0.984456], [6.116289, 5.66229, 1.616872], [7.475614, 7.942765, 2.21845], [6.116289, 2.051681, 2.891572], [7.477586, 4.274568, 3.558805], [6.116289, 6.61593, 4.121549], [7.476097, 0.63169, 4.741572], [7.471102, 3.470864, 15.298809], [6.116289, 5.652076, 14.682074], [7.476122, 7.993902, 14.133987], [6.116289, 2.050402, 13.437348], [7.475442, 4.326275, 12.784818], [6.116289, 6.596845, 12.171417], [7.479533, 0.690121, 11.542165], [6.116289, 2.950977, 10.897592], [7.484336, 5.245241, 10.250809], [6.116289, 7.508187, 9.599142], [7.475788, 1.599288, 8.98771], [6.116289, 3.864077, 8.361331], [7.420927, 6.125027, 7.691005], [6.116289, 0.186771, 7.001138], [7.469615, 2.519521, 6.469738], [6.116289, 4.707795, 5.827705]]}}, {"cell": "clean Σ5(100) twist boundary", "k_mesh": [4, 4, 2], "energy_eV": -1194859.4701847893, "stress_GPa": [[1.1588, 0.0, -0.0], [0.0, 1.1588, -0.0], [-0.0, -0.0, -0.0754]], "total_site_moment_bohr_magnetons": 0.0, "start_made_by": "relaxation in the learned potential PET-OMat", "start_angstrom": {"symbols": ["Ir", "Ir", "Ir", "Ir", "Ir", "Ir", "Ir", "Ir", "Ir", "Ir", "Ir", "Ir", "Ir", "Ir", "Ir", "Ir", "Ir", "Ir", "Ir", "Ir", "Ir", "Ir", "Ir", "Ir", "Ir", "Ir", "Ir", "Ir", "Ir", "Ir", "Ir", "Ir", "Ir", "Ir", "Ir", "Ir", "Ir", "Ir", "Ir", "Ir", "Ir", "Ir", "Ir", "Ir", "Ir", "Ir", "Ir", "Ir", "Ir", "Ir", "Ir", "Ir", "Ir", "Ir", "Ir", "Ir", "Ir", "Ir", "Ir", "Ir", "Ir", "Ir", "Ir", "Ir", "Ir", "Ir", "Ir", "Ir", "Ir", "Ir", "Ir", "Ir", "Ir", "Ir", "Ir", "Ir", "Ir", "Ir", "Ir", "Ir", "Ir", "Ir", "Ir", "Ir", "Ir", "Ir", "Ir", "Ir", "Ir", "Ir", "Ir", "Ir", "Ir", "Ir", "Ir", "Ir", "Ir", "Ir", "Ir", "Ir"], "cell": [[8.154992, -2.718331, 0.0], [2.718331, 8.154992, 0.0], [0.0, 0.0, 19.742347]], "positions": [[7.869283, 2.595822, 15.988412], [2.447901, 2.577723, 15.988412], [2.449311, 5.312743, 15.67118], [10.605713, 5.329432, 15.988412], [7.902661, -0.125328, 15.988412], [9.24627, 3.935602, 17.812352], [3.807344, 3.971553, 17.812352], [6.508831, 1.234114, 17.812352], [1.090146, 1.235247, 17.849702], [9.263113, 1.236379, 17.812352], [10.581943, 5.308382, 0.010557], [7.881611, -0.101558, 0.010557], [7.890333, 2.572052, 0.010557], [2.471671, 2.598773, 0.010557], [2.449311, 5.312743, 0.010557], [1.090146, 1.235247, 1.913758], [9.263113, 1.236379, 1.951109], [9.24627, 3.935602, 1.951109], [3.807344, 3.971553, 1.951109], [6.508831, 1.234114, 1.951109], [2.447901, 2.577723, 3.775049], [2.449311, 5.312743, 4.09228], [5.169051, 2.611102, 3.775049], [7.902661, -0.125328, 3.775049], [7.869283, 2.595822, 3.775049], [8.715669, 2.313693, 13.646222], [2.73003, 3.424109, 13.646222], [10.323584, 4.483046, 13.646222], [7.056275, 0.1568, 13.646222], [1.090146, 1.235247, 13.963454], [2.449311, 5.312743, 11.784931], [4.635667, 3.695446, 11.822282], [6.784939, 2.062438, 11.822282], [8.987006, 0.408056, 11.822282], [8.417947, 4.211709, 11.822282], [7.087378, 0.163186, 9.88173], [1.090146, 1.235247, 9.88173], [8.684567, 2.307308, 9.88173], [2.736415, 3.393007, 9.88173], [10.317198, 4.514148, 9.88173], [8.987006, 0.408056, 7.941179], [2.981285, 1.493379, 7.941179], [2.449311, 5.312743, 7.978529], [4.635667, 3.695446, 7.941179], [6.784939, 2.062438, 7.941179], [2.73003, 3.424109, 6.117239], [10.323584, 4.483046, 6.117239], [7.056275, 0.1568, 6.117239], [1.090146, 1.235247, 5.800007], [8.715669, 2.313693, 6.117239], [2.432621, -0.122508, 15.988412], [7.884562, 5.296053, 15.988412], [5.167641, -0.123918, 15.67118], [5.169051, 2.611102, 15.988412], [5.184331, 5.311333, 15.988412], [3.809609, 1.217271, 17.812352], [6.525674, -1.465108, 17.812352], [3.7905, 6.670776, 17.812352], [6.526807, 3.953578, 17.849702], [6.544783, 6.673041, 17.812352], [5.145281, 2.590051, 0.010557], [5.163281, 5.335103, 0.010557], [2.453672, -0.146278, 0.010557], [7.908332, 5.317104, 0.010557], [5.167641, -0.123918, 0.010557], [6.526807, 3.953578, 1.913758], [6.544783, 6.673041, 1.951109], [3.809609, 1.217271, 1.951109], [6.525674, -1.465108, 1.951109], [3.7905, 6.670776, 1.951109], [7.884562, 5.296053, 3.775049], [5.167641, -0.123918, 4.09228], [10.605713, 5.329432, 3.775049], [5.184331, 5.311333, 3.775049], [2.432621, -0.122508, 3.775049], [3.279008, -0.404637, 13.646222], [8.166691, 6.14244, 13.646222], [4.886923, 1.764716, 13.646222], [4.337945, 5.593462, 13.646222], [6.526807, 3.953578, 13.963454], [5.167641, -0.123918, 11.784931], [7.353997, -1.741215, 11.822282], [4.066608, 7.499099, 11.822282], [6.268675, 5.844717, 11.822282], [2.981285, 1.493379, 11.822282], [4.369047, 5.599847, 9.88173], [6.526807, 3.953578, 9.88173], [3.247905, -0.411023, 9.88173], [8.173077, 6.111337, 9.88173], [4.880537, 1.795818, 9.88173], [6.268675, 5.844717, 7.941179], [8.417947, 4.211709, 7.941179], [5.167641, -0.123918, 7.978529], [7.353997, -1.741215, 7.941179], [4.066608, 7.499099, 7.941179], [8.166691, 6.14244, 6.117239], [4.886923, 1.764716, 6.117239], [4.337945, 5.593462, 6.117239], [6.526807, 3.953578, 5.800007], [3.279008, -0.404637, 6.117239]]}, "relaxed_by_dft_angstrom": {"symbols": ["Ir", "Ir", "Ir", "Ir", "Ir", "Ir", "Ir", "Ir", "Ir", "Ir", "Ir", "Ir", "Ir", "Ir", "Ir", "Ir", "Ir", "Ir", "Ir", "Ir", "Ir", "Ir", "Ir", "Ir", "Ir", "Ir", "Ir", "Ir", "Ir", "Ir", "Ir", "Ir", "Ir", "Ir", "Ir", "Ir", "Ir", "Ir", "Ir", "Ir", "Ir", "Ir", "Ir", "Ir", "Ir", "Ir", "Ir", "Ir", "Ir", "Ir", "Ir", "Ir", "Ir", "Ir", "Ir", "Ir", "Ir", "Ir", "Ir", "Ir", "Ir", "Ir", "Ir", "Ir", "Ir", "Ir", "Ir", "Ir", "Ir", "Ir", "Ir", "Ir", "Ir", "Ir", "Ir", "Ir", "Ir", "Ir", "Ir", "Ir", "Ir", "Ir", "Ir", "Ir", "Ir", "Ir", "Ir", "Ir", "Ir", "Ir", "Ir", "Ir", "Ir", "Ir", "Ir", "Ir", "Ir", "Ir", "Ir", "Ir"], "cell": [[8.154992, -2.718331, 0.0], [2.718331, 8.154992, 0.0], [0.0, 0.0, 19.742347]], "positions": [[7.865153, 2.603709, 15.983726], [2.440014, 2.573593, 15.983726], [2.449311, 5.312743, 15.682297], [10.6136, 5.333562, 15.983726], [7.906791, -0.133215, 15.983726], [9.245065, 3.939714, 17.816156], [3.808549, 3.967441, 17.816156], [6.512943, 1.235319, 17.816156], [1.090145, 1.235247, 17.852716], [9.259001, 1.235174, 17.816156], [10.582597, 5.306765, 0.010557], [7.879994, -0.102212, 0.010557], [7.89195, 2.572706, 0.010557], [2.471017, 2.60039, 0.010557], [2.449311, 5.312743, 0.010557], [1.090145, 1.235247, 1.910745], [9.259001, 1.235174, 1.947305], [9.245065, 3.939714, 1.947305], [3.808549, 3.967441, 1.947305], [6.512943, 1.235319, 1.947305], [2.440014, 2.573593, 3.779735], [2.449311, 5.312743, 4.081163], [5.176938, 2.615231, 3.779735], [7.906791, -0.133215, 3.779735], [7.865153, 2.603709, 3.779735], [8.723705, 2.317525, 13.650908], [2.726198, 3.432145, 13.650908], [10.327416, 4.47501, 13.650908], [7.04824, 0.152968, 13.650908], [1.090145, 1.235247, 13.952337], [2.449311, 5.312743, 11.781919], [4.632236, 3.692879, 11.818478], [6.787506, 2.059006, 11.818478], [8.984439, 0.411487, 11.818478], [8.421378, 4.214276, 11.818478], [7.088279, 0.161693, 9.88173], [1.090145, 1.235247, 9.88173], [8.683665, 2.308801, 9.88173], [2.734922, 3.392105, 9.88173], [10.318692, 4.51505, 9.88173], [8.984439, 0.411487, 7.944983], [2.984717, 1.495946, 7.944983], [2.449311, 5.312743, 7.981542], [4.632236, 3.692879, 7.944983], [6.787506, 2.059006, 7.944983], [2.726198, 3.432145, 6.112553], [10.327416, 4.47501, 6.112553], [7.04824, 0.152968, 6.112553], [1.090145, 1.235247, 5.811124], [8.723705, 2.317525, 6.112553], [2.428492, -0.114621, 15.983726], [7.876675, 5.291924, 15.983726], [5.167641, -0.123918, 15.682297], [5.176938, 2.615231, 15.983726], [5.188461, 5.303446, 15.983726], [3.808404, 1.221383, 17.816156], [6.526879, -1.46922, 17.816156], [3.794613, 6.671981, 17.816156], [6.526807, 3.953578, 17.852716], [6.540671, 6.671836, 17.816156], [5.145935, 2.588434, 0.010557], [5.161664, 5.334449, 0.010557], [2.455289, -0.145625, 0.010557], [7.907679, 5.318721, 0.010557], [5.167641, -0.123918, 0.010557], [6.526807, 3.953578, 1.910745], [6.540671, 6.671836, 1.947305], [3.808404, 1.221383, 1.947305], [6.526879, -1.46922, 1.947305], [3.794613, 6.671981, 1.947305], [7.876675, 5.291924, 3.779735], [5.167641, -0.123918, 4.081163], [10.6136, 5.333562, 3.779735], [5.188461, 5.303446, 3.779735], [2.428492, -0.114621, 3.779735], [3.287043, -0.400805, 13.650908], [8.162859, 6.150475, 13.650908], [4.890755, 1.75668, 13.650908], [4.329909, 5.58963, 13.650908], [6.526807, 3.953578, 13.952337], [5.167641, -0.123918, 11.781919], [7.350566, -1.743783, 11.818478], [4.069175, 7.495668, 11.818478], [6.266108, 5.848149, 11.818478], [2.984717, 1.495946, 11.818478], [4.369949, 5.598354, 9.88173], [6.526807, 3.953578, 9.88173], [3.247004, -0.40953, 9.88173], [8.171584, 6.110436, 9.88173], [4.88203, 1.796719, 9.88173], [6.266108, 5.848149, 7.944983], [8.421378, 4.214276, 7.944983], [5.167641, -0.123918, 7.981542], [7.350566, -1.743783, 7.944983], [4.069175, 7.495668, 7.944983], [8.162859, 6.150475, 6.112553], [4.890755, 1.75668, 6.112553], [4.329909, 5.58963, 6.112553], [6.526807, 3.953578, 5.811124], [3.287043, -0.400805, 6.112553]]}}, {"cell": "Σ5(100) twist boundary with one Au", "site": "in place of one Ir, 0.0 Å from site 2, 12 neighbours at 2.80–2.92 Å and the next at 3.85", "energy_from_the_grain_eV": -0.849, "k_mesh": [4, 4, 2], "energy_eV": -1196073.6449653038, "stress_GPa": [[0.4877, 0.0, -0.0], [0.0, 0.4877, -0.0], [-0.0, -0.0, -0.8218]], "total_site_moment_bohr_magnetons": 0.0, "start_made_by": "relaxation in the learned potential PET-OMat", "start_angstrom": {"symbols": ["Ir", "Ir", "Ir", "Ir", "Ir", "Ir", "Ir", "Ir", "Ir", "Ir", "Ir", "Ir", "Ir", "Ir", "Ir", "Ir", "Ir", "Ir", "Ir", "Ir", "Ir", "Ir", "Ir", "Ir", "Ir", "Ir", "Ir", "Ir", "Ir", "Ir", "Ir", "Ir", "Ir", "Ir", "Ir", "Ir", "Ir", "Ir", "Ir", "Ir", "Ir", "Ir", "Ir", "Ir", "Ir", "Ir", "Ir", "Ir", "Au", "Ir", "Ir", "Ir", "Ir", "Ir", "Ir", "Ir", "Ir", "Ir", "Ir", "Ir", "Ir", "Ir", "Ir", "Ir", "Ir", "Ir", "Ir", "Ir", "Ir", "Ir", "Ir", "Ir", "Ir", "Ir", "Ir", "Ir", "Ir", "Ir", "Ir", "Ir", "Ir", "Ir", "Ir", "Ir", "Ir", "Ir", "Ir", "Ir", "Ir", "Ir", "Ir", "Ir", "Ir", "Ir", "Ir", "Ir", "Ir", "Ir", "Ir", "Ir"], "cell": [[8.154992, -2.718331, 0.0], [2.718331, 8.154992, 0.0], [0.0, 0.0, 19.742347]], "positions": [[7.865834, 2.60695, 15.988165], [2.440412, 2.575919, 15.987823], [2.450028, 5.316212, 15.687723], [10.614636, 5.338173, 15.987823], [7.908651, -0.130065, 15.987823], [9.247584, 3.942031, 17.817167], [3.807465, 3.972062, 17.817167], [6.512508, 1.236986, 17.817167], [1.090862, 1.238716, 17.85582], [9.258856, 1.237624, 17.819643], [10.583752, 5.312731, 0.013755], [7.883209, -0.099181, 0.013755], [7.895317, 2.580244, 0.010758], [2.471297, 2.601361, 0.013755], [2.450028, 5.316212, 0.007987], [1.090862, 1.238716, 1.935027], [9.260207, 1.245045, 1.947378], [9.23903, 3.942942, 1.939628], [3.816019, 3.971151, 1.939628], [6.51342, 1.24554, 1.939628], [2.459898, 2.604519, 3.755428], [2.450028, 5.316212, 4.089596], [5.182683, 2.617273, 3.783751], [7.880052, -0.11058, 3.755428], [7.867296, 2.612205, 3.783751], [8.725345, 2.319336, 13.658697], [2.727474, 3.435832, 13.658148], [10.327574, 4.478261, 13.658148], [7.04874, 0.156996, 13.658148], [1.090862, 1.238716, 13.955511], [2.450028, 5.316212, 11.791623], [4.63175, 3.700568, 11.827685], [6.784004, 2.061271, 11.827685], [8.985232, 0.415075, 11.827759], [8.423298, 4.213525, 11.827685], [7.092536, 0.164721, 9.890917], [1.090862, 1.238716, 9.88042], [8.683881, 2.316629, 9.895764], [2.735197, 3.392033, 9.890917], [10.31985, 4.52206, 9.890917], [8.983468, 0.43425, 7.972075], [3.004729, 1.501103, 7.972075], [2.450028, 5.316212, 7.993407], [4.634711, 3.696538, 7.959621], [6.788033, 2.064232, 7.959621], [2.757101, 3.456129, 6.107283], [10.297947, 4.457964, 6.107283], [7.028443, 0.186622, 6.107283], [1.090862, 1.238716, 5.787518], [8.721472, 2.318124, 6.125808], [2.428067, -0.110833, 15.987823], [7.877619, 5.295356, 15.988165], [5.168358, -0.12045, 15.687723], [5.177428, 2.618736, 15.988165], [5.189214, 5.307142, 15.988165], [3.808103, 1.225714, 17.819643], [6.528614, -1.466613, 17.819643], [3.796192, 6.676468, 17.819643], [6.527524, 3.957046, 17.852345], [6.542539, 6.677106, 17.817167], [5.150721, 2.589253, 0.010758], [5.159731, 5.333848, 0.010758], [2.453508, -0.141719, 0.013755], [7.904327, 5.32484, 0.010758], [5.168358, -0.12045, 0.007987], [6.527524, 3.957046, 1.909756], [6.541628, 6.668553, 1.939628], [3.815524, 1.224364, 1.947378], [6.521193, -1.465263, 1.947378], [3.794841, 6.669047, 1.947378], [7.872364, 5.296819, 3.783751], [5.168358, -0.12045, 4.089596], [10.59515, 5.309574, 3.755428], [5.187752, 5.301888, 3.783751], [2.456666, -0.130319, 3.755428], [3.287978, -0.397895, 13.658148], [8.165233, 6.154867, 13.658697], [4.889815, 1.759225, 13.658697], [4.329703, 5.594756, 13.658697], [6.527524, 3.957046, 13.958467], [5.168358, -0.12045, 11.791623], [7.351165, -1.740238, 11.827759], [4.069816, 7.499018, 11.827759], [6.271044, 5.852821, 11.827685], [2.985553, 1.499339, 11.827759], [4.371167, 5.597463, 9.895764], [6.527524, 3.957046, 9.899227], [3.244181, -0.40562, 9.890917], [8.167942, 6.113404, 9.895764], [4.887106, 1.800688, 9.895764], [6.267015, 5.849859, 7.959621], [8.420337, 4.217555, 7.959621], [5.168358, -0.12045, 7.993407], [7.331989, -1.742002, 7.972075], [4.071579, 7.479843, 7.972075], [8.166445, 6.150993, 6.125808], [4.888603, 1.763098, 6.125808], [4.333576, 5.595969, 6.125808], [6.527524, 3.957046, 5.811767], [3.308275, -0.427521, 6.107283]]}, "relaxed_by_dft_angstrom": {"symbols": ["Ir", "Ir", "Ir", "Ir", "Ir", "Ir", "Ir", "Ir", "Ir", "Ir", "Ir", "Ir", "Ir", "Ir", "Ir", "Ir", "Ir", "Ir", "Ir", "Ir", "Ir", "Ir", "Ir", "Ir", "Ir", "Ir", "Ir", "Ir", "Ir", "Ir", "Ir", "Ir", "Ir", "Ir", "Ir", "Ir", "Ir", "Ir", "Ir", "Ir", "Ir", "Ir", "Ir", "Ir", "Ir", "Ir", "Ir", "Ir", "Au", "Ir", "Ir", "Ir", "Ir", "Ir", "Ir", "Ir", "Ir", "Ir", "Ir", "Ir", "Ir", "Ir", "Ir", "Ir", "Ir", "Ir", "Ir", "Ir", "Ir", "Ir", "Ir", "Ir", "Ir", "Ir", "Ir", "Ir", "Ir", "Ir", "Ir", "Ir", "Ir", "Ir", "Ir", "Ir", "Ir", "Ir", "Ir", "Ir", "Ir", "Ir", "Ir", "Ir", "Ir", "Ir", "Ir", "Ir", "Ir", "Ir", "Ir", "Ir"], "cell": [[8.154992, -2.718331, 0.0], [2.718331, 8.154992, 0.0], [0.0, 0.0, 19.742347]], "positions": [[7.866251, 2.606079, 15.988879], [2.440582, 2.576224, 15.987744], [2.450028, 5.316212, 15.687967], [10.614466, 5.337869, 15.987744], [7.908346, -0.129896, 15.987744], [9.248255, 3.942286, 17.816479], [3.806793, 3.971806, 17.816479], [6.512764, 1.236315, 17.816479], [1.090862, 1.238716, 17.856812], [9.259367, 1.238027, 17.819498], [10.583282, 5.311739, 0.011996], [7.882217, -0.098712, 0.011996], [7.892374, 2.580064, 0.010975], [2.471766, 2.602353, 0.011996], [2.450028, 5.316212, 0.007686], [1.090862, 1.238716, 1.927768], [9.260201, 1.244795, 1.945895], [9.241737, 3.944981, 1.943113], [3.813311, 3.969111, 1.943113], [6.515459, 1.242833, 1.943113], [2.462466, 2.60496, 3.755749], [2.450028, 5.316212, 4.088989], [5.17942, 2.617333, 3.785426], [7.87961, -0.108011, 3.755749], [7.867237, 2.608942, 3.785426], [8.72569, 2.320976, 13.658501], [2.727943, 3.435974, 13.658181], [10.327105, 4.478118, 13.658181], [7.048596, 0.157465, 13.658181], [1.090862, 1.238716, 13.95522], [2.450028, 5.316212, 11.789965], [4.633172, 3.700591, 11.827996], [6.783979, 2.062694, 11.827996], [8.983929, 0.415757, 11.827945], [8.421876, 4.213501, 11.827996], [7.092396, 0.164556, 9.891073], [1.090862, 1.238716, 9.887681], [8.683873, 2.317117, 9.892778], [2.735034, 3.392175, 9.891073], [10.320014, 4.521918, 9.891073], [8.984587, 0.433811, 7.974751], [3.004289, 1.499983, 7.974751], [2.450028, 5.316212, 7.991236], [4.631701, 3.699311, 7.960297], [6.78526, 2.061224, 7.960297], [2.762508, 3.457687, 6.101852], [10.29254, 4.456406, 6.101852], [7.026883, 0.19203, 6.101852], [1.090862, 1.238716, 5.784989], [8.720752, 2.318586, 6.12741], [2.428371, -0.111004, 15.987744], [7.878491, 5.295773, 15.988879], [5.168358, -0.12045, 15.687967], [5.176557, 2.618319, 15.988879], [5.188797, 5.308013, 15.988879], [3.808505, 1.225203, 17.819498], [6.528212, -1.466103, 17.819498], [3.795681, 6.676065, 17.819498], [6.527524, 3.957046, 17.852467], [6.542284, 6.677777, 17.816479], [5.150541, 2.592196, 0.010975], [5.162674, 5.334029, 0.010975], [2.4545, -0.142187, 0.011996], [7.904507, 5.321896, 0.010975], [5.168358, -0.12045, 0.007686], [6.527524, 3.957046, 1.913456], [6.539589, 6.671259, 1.943113], [3.815273, 1.224369, 1.945895], [6.521444, -1.465269, 1.945895], [3.794847, 6.669297, 1.945895], [7.875628, 5.296759, 3.785426], [5.168358, -0.12045, 4.088989], [10.592582, 5.309133, 3.755749], [5.187811, 5.305151, 3.785426], [2.457107, -0.132888, 3.755749], [3.288121, -0.398364, 13.658181], [8.163594, 6.155212, 13.658501], [4.891454, 1.758881, 13.658501], [4.329358, 5.593117, 13.658501], [6.527524, 3.957046, 13.960542], [5.168358, -0.12045, 11.789965], [7.350482, -1.74154, 11.827945], [4.071119, 7.498336, 11.827945], [6.271069, 5.851398, 11.827996], [2.986234, 1.500641, 11.827945], [4.371175, 5.596976, 9.892778], [6.527524, 3.957046, 9.900918], [3.244321, -0.405455, 9.891073], [8.167453, 6.113395, 9.892778], [4.887594, 1.800698, 9.892778], [6.269788, 5.852869, 7.960297], [8.423347, 4.214782, 7.960297], [5.168358, -0.12045, 7.991236], [7.332428, -1.740882, 7.974751], [4.070461, 7.480281, 7.974751], [8.165984, 6.150275, 6.12741], [4.889064, 1.763818, 6.12741], [4.334296, 5.595506, 6.12741], [6.527524, 3.957046, 5.817854], [3.309834, -0.432929, 6.101852]]}}, {"cell": "Σ5(100) twist boundary with one Au", "site": "in place of one Ir, 0.1 Å from site 1, with like sites only 2.50 Å apart, 10 neighbours at 2.54–2.83 Å and the next at 3.39", "energy_from_the_grain_eV": -0.487, "k_mesh": [4, 4, 2], "energy_eV": -1196073.2824207132, "stress_GPa": [[0.4659, 0.0585, 0.193], [0.0585, 0.6253, -0.2549], [0.193, -0.2549, -0.8624]], "total_site_moment_bohr_magnetons": 0.0, "start_made_by": "relaxation in the learned potential PET-OMat", "start_angstrom": {"symbols": ["Ir", "Ir", "Ir", "Ir", "Ir", "Ir", "Ir", "Ir", "Ir", "Ir", "Ir", "Ir", "Ir", "Ir", "Ir", "Ir", "Ir", "Ir", "Ir", "Ir", "Ir", "Ir", "Ir", "Ir", "Ir", "Ir", "Ir", "Ir", "Ir", "Ir", "Ir", "Ir", "Ir", "Ir", "Ir", "Ir", "Ir", "Ir", "Ir", "Ir", "Ir", "Ir", "Ir", "Ir", "Ir", "Ir", "Ir", "Au", "Ir", "Ir", "Ir", "Ir", "Ir", "Ir", "Ir", "Ir", "Ir", "Ir", "Ir", "Ir", "Ir", "Ir", "Ir", "Ir", "Ir", "Ir", "Ir", "Ir", "Ir", "Ir", "Ir", "Ir", "Ir", "Ir", "Ir", "Ir", "Ir", "Ir", "Ir", "Ir", "Ir", "Ir", "Ir", "Ir", "Ir", "Ir", "Ir", "Ir", "Ir", "Ir", "Ir", "Ir", "Ir", "Ir", "Ir", "Ir", "Ir", "Ir", "Ir", "Ir"], "cell": [[8.154992, -2.718331, 0.0], [2.718331, 8.154992, 0.0], [0.0, 0.0, 19.742347]], "positions": [[7.871898, 2.598698, 15.990188], [2.447832, 2.570043, 15.986345], [2.454116, 5.31329, 15.68798], [10.623313, 5.330737, 15.991293], [7.915183, -0.137759, 15.987522], [9.256675, 3.934613, 17.818702], [3.81666, 3.963347, 17.816783], [6.520638, 1.230439, 17.819846], [1.10089, 1.231098, 17.85672], [9.266415, 1.231785, 17.817604], [10.59283, 5.298655, 0.009763], [7.890253, -0.106984, 0.01045], [7.902816, 2.567622, 0.012882], [2.483856, 2.597332, 0.008495], [2.462125, 5.305979, 0.011629], [1.111602, 1.21957, 1.89112], [9.279789, 1.23654, 1.940066], [9.257298, 3.933705, 1.951766], [3.822764, 3.96101, 1.950669], [6.519185, 1.229465, 1.952517], [2.450578, 2.564619, 3.789008], [2.465943, 5.310413, 4.078173], [5.192934, 2.606013, 3.785269], [7.956288, -0.158243, 3.710581], [7.88339, 2.584634, 3.784638], [8.717546, 2.325951, 13.655415], [2.717065, 3.442148, 13.657776], [10.3165, 4.485533, 13.659875], [7.040221, 0.165218, 13.662499], [1.084953, 1.242335, 13.957764], [2.437344, 5.333623, 11.787929], [4.612579, 3.703164, 11.823444], [6.778335, 2.071552, 11.830614], [8.976124, 0.422682, 11.828352], [8.410467, 4.225951, 11.83279], [7.076451, 0.175053, 9.875988], [1.07637, 1.249763, 9.892627], [8.669499, 2.319935, 9.891978], [2.721707, 3.404129, 9.889194], [10.313986, 4.524111, 9.900019], [8.991399, 0.436046, 7.987541], [2.965167, 1.504729, 7.948496], [2.445332, 5.335833, 7.997063], [4.614564, 3.708306, 7.958587], [6.770051, 2.11004, 7.989183], [2.701093, 3.451496, 6.127486], [10.320245, 4.497496, 6.125075], [7.031912, 0.187545, 6.047447], [1.125066, 1.202091, 5.823619], [8.740709, 2.364429, 6.119242], [2.436546, -0.118391, 15.990721], [7.887287, 5.287059, 15.985222], [5.173036, -0.122974, 15.689692], [5.185051, 2.612892, 15.989397], [5.198845, 5.299235, 15.984171], [3.818857, 1.216498, 17.818775], [6.536057, -1.474421, 17.819814], [3.80711, 6.665943, 17.817212], [6.535508, 3.948316, 17.855585], [6.551093, 6.664622, 17.815589], [5.157814, 2.584269, 0.013664], [5.174254, 5.327855, 0.014527], [2.467076, -0.153611, 0.010098], [7.916861, 5.310318, 0.008978], [5.176978, -0.131823, 0.009613], [6.541281, 3.94372, 1.91939], [6.549444, 6.660741, 1.947565], [3.819479, 1.218542, 1.946019], [6.531713, -1.484214, 1.941675], [3.803494, 6.662847, 1.948837], [7.887826, 5.287728, 3.786027], [5.152757, -0.138871, 4.014039], [10.625049, 5.337264, 3.782913], [5.196531, 5.295849, 3.786368], [2.434146, -0.124335, 3.773397], [3.280623, -0.387806, 13.657385], [8.154343, 6.164418, 13.65847], [4.882698, 1.770039, 13.657434], [4.320951, 5.598965, 13.661689], [6.52682, 3.962248, 13.957147], [5.157983, -0.109813, 11.793327], [7.341933, -1.730973, 11.830718], [4.067799, 7.507917, 11.828718], [6.25784, 5.852397, 11.827135], [2.974443, 1.506861, 11.831176], [4.361879, 5.611023, 9.898327], [6.514507, 3.972802, 9.895286], [3.237811, -0.395959, 9.891807], [8.165637, 6.129064, 9.89502], [4.875077, 1.810165, 9.889392], [6.255213, 5.861309, 7.957818], [8.41557, 4.232242, 7.960432], [5.136921, -0.110788, 8.014536], [7.342051, -1.762025, 7.987846], [4.06548, 7.510982, 7.948735], [8.126456, 6.137383, 6.126243], [4.84144, 1.798407, 6.118244], [4.32252, 5.597825, 6.116772], [6.519845, 3.957182, 5.815451], [3.292602, -0.393308, 6.117132]]}, "relaxed_by_dft_angstrom": {"symbols": ["Ir", "Ir", "Ir", "Ir", "Ir", "Ir", "Ir", "Ir", "Ir", "Ir", "Ir", "Ir", "Ir", "Ir", "Ir", "Ir", "Ir", "Ir", "Ir", "Ir", "Ir", "Ir", "Ir", "Ir", "Ir", "Ir", "Ir", "Ir", "Ir", "Ir", "Ir", "Ir", "Ir", "Ir", "Ir", "Ir", "Ir", "Ir", "Ir", "Ir", "Ir", "Ir", "Ir", "Ir", "Ir", "Ir", "Ir", "Au", "Ir", "Ir", "Ir", "Ir", "Ir", "Ir", "Ir", "Ir", "Ir", "Ir", "Ir", "Ir", "Ir", "Ir", "Ir", "Ir", "Ir", "Ir", "Ir", "Ir", "Ir", "Ir", "Ir", "Ir", "Ir", "Ir", "Ir", "Ir", "Ir", "Ir", "Ir", "Ir", "Ir", "Ir", "Ir", "Ir", "Ir", "Ir", "Ir", "Ir", "Ir", "Ir", "Ir", "Ir", "Ir", "Ir", "Ir", "Ir", "Ir", "Ir", "Ir", "Ir"], "cell": [[8.154992, -2.718331, 0.0], [2.718331, 8.154992, 0.0], [0.0, 0.0, 19.742347]], "positions": [[7.87437, 2.593666, 15.989223], [2.451858, 2.567845, 15.985224], [2.455715, 5.308011, 15.688658], [10.626373, 5.327169, 15.99281], [7.915243, -0.141331, 15.987859], [9.258482, 3.929278, 17.817958], [3.818801, 3.960496, 17.817178], [6.522202, 1.227227, 17.820035], [1.104339, 1.228989, 17.856095], [9.268487, 1.227991, 17.81822], [10.593501, 5.294797, 0.008635], [7.892488, -0.112315, 0.009853], [7.905604, 2.562375, 0.012691], [2.487267, 2.593243, 0.010422], [2.465179, 5.301546, 0.01065], [1.115344, 1.215542, 1.894639], [9.281662, 1.231853, 1.940951], [9.260812, 3.929211, 1.95096], [3.825735, 3.958915, 1.949426], [6.519334, 1.223455, 1.950945], [2.455511, 2.560452, 3.791011], [2.468508, 5.304348, 4.07878], [5.197529, 2.601761, 3.785818], [7.959478, -0.158652, 3.701563], [7.884982, 2.578835, 3.78201], [8.715483, 2.32996, 13.653305], [2.714295, 3.444055, 13.656231], [10.312487, 4.487569, 13.663206], [7.039899, 0.17018, 13.663156], [1.084214, 1.247523, 13.959318], [2.434853, 5.339499, 11.785505], [4.611456, 3.707815, 11.823291], [6.774545, 2.077514, 11.831506], [8.97384, 0.425621, 11.828556], [8.409357, 4.230451, 11.833115], [7.074313, 0.177442, 9.882299], [1.073537, 1.253753, 9.890735], [8.666542, 2.324714, 9.894309], [2.719387, 3.406421, 9.885266], [10.312006, 4.526738, 9.89877], [8.984606, 0.442298, 7.986728], [2.960716, 1.506314, 7.947954], [2.444832, 5.342088, 7.998134], [4.612118, 3.711441, 7.955976], [6.765125, 2.112576, 7.989032], [2.70083, 3.454839, 6.128344], [10.31813, 4.50121, 6.122721], [7.033829, 0.198309, 6.043047], [1.129307, 1.206868, 5.82352], [8.740247, 2.369335, 6.119025], [2.438002, -0.123481, 15.990149], [7.890634, 5.284542, 15.984488], [5.176288, -0.125629, 15.689883], [5.188658, 2.608591, 15.991022], [5.197991, 5.2958, 15.984738], [3.821055, 1.211538, 17.816492], [6.537606, -1.478095, 17.819448], [3.809708, 6.664725, 17.817658], [6.538948, 3.943609, 17.855871], [6.55382, 6.660886, 17.815137], [5.157582, 2.580675, 0.012391], [5.176541, 5.324831, 0.015385], [2.470697, -0.158732, 0.007202], [7.917537, 5.30634, 0.008928], [5.179444, -0.136273, 0.009564], [6.544228, 3.938744, 1.916577], [6.553003, 6.658194, 1.950461], [3.824268, 1.211076, 1.946873], [6.535672, -1.488289, 1.94188], [3.80448, 6.659388, 1.948524], [7.888498, 5.281357, 3.786739], [5.147812, -0.143331, 4.024434], [10.625459, 5.333132, 3.78349], [5.196357, 5.290366, 3.787425], [2.433679, -0.129877, 3.774324], [3.276966, -0.381816, 13.656095], [8.150362, 6.167735, 13.65929], [4.878489, 1.776899, 13.656823], [4.319622, 5.602601, 13.662352], [6.52624, 3.96773, 13.962157], [5.156311, -0.10513, 11.794112], [7.340217, -1.727884, 11.832737], [4.06527, 7.511725, 11.829771], [6.255087, 5.854527, 11.8268], [2.973142, 1.510981, 11.827951], [4.360654, 5.615406, 9.899352], [6.512038, 3.9769, 9.892983], [3.235414, -0.39095, 9.890932], [8.161806, 6.132675, 9.896277], [4.874273, 1.813235, 9.887961], [6.255114, 5.861309, 7.95821], [8.413929, 4.232653, 7.958449], [5.138731, -0.110377, 8.013687], [7.337604, -1.758975, 7.98873], [4.061042, 7.517263, 7.949869], [8.122579, 6.13917, 6.125151], [4.831018, 1.80746, 6.118071], [4.321412, 5.604047, 6.116618], [6.52048, 3.963394, 5.817983], [3.291965, -0.388508, 6.119432]]}}], "run_times": ["r²SCAN equation of state in the DFT code (1 atoms): 7 s on 16 vCPUs (AMD EPYC).", "vibrations with the learned potential PET-OMat (108 atoms): 88 s on 16 vCPUs (AMD EPYC).", "search for sites, and vibrations, with the learned potential PET-OMat, 4 runs (88 to 108 atoms): 109 to 247 s each on 16 vCPUs (AMD EPYC, Intel Xeon).", "r²SCAN relaxation, 13 runs (88 to 108 atoms): 32 to 873 s each on 16 vCPUs (AMD EPYC, Intel Xeon).", "search for the boundary's structure with the learned potential PET-OMat, 3 runs (88 to 100 atoms): 63 to 69 s each on 16 vCPUs (AMD EPYC)."]}